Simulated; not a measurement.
{"material": "In in Au at 550 K", "family": "solutes at the grain boundaries of liners, plugs and other chip metals", "design": {"metal": "Au", "solute": "In", "kelvin": 550}, "subject": "A solute's segregation to high-angle grain boundaries of a metal", "method": "The DFT code: r²SCAN with PAW at 420 eV and Gaussian smearing of 0.2 eV, extrapolated to none, with spin where the host is Co, and a starting spin on solutes that may keep one. One solute lies in a crystal of 96 to 128 atoms, or at one of three high-angle boundaries in a periodic bicrystal of 80 to 112. The learned potential PET-OMat (or PET-MAD, for Ti, and for O and F in Co, Mo and W) picks up to four sites at each, and DFT relaxes them. The boundaries' widths, the harmonic vibrations and the thermal expansion come from such a potential. White and Coghlan's isotherm combines the sites. Each energy is corrected, from DFT's stress, for the strain that the cell would release if the grain could swell or the boundary widen. The boundary's stiffness is the potential's.", "check_against_measurements": {"summary": "No usable free energy of one solute was found measured in any of these metals, so the checks are on others. On fourteen pairs in Cu, Ni, Al, Pt and Nb, the change between two solutes was 0.28 eV off, against 0.46 for predicting no change, and on ten in Fe it was 0.55 against 0.35, mostly since P and S were 1.1 and 0.7 eV too strong, with nearly every large change in the right direction. The measured values were about 0.6 of ours, so the error grows with the strength. Four pairs in hcp metals were checked, which is too few for a verdict. Ca and Y in Mg (−0.37 and −0.25 eV) were near the −0.32 and −0.27 that we derived from single boundaries' profiles (Mouhib 2024, whose own value from the peak is about −0.16, and Robson 2016). Co and Cr in Zr were too strong by 1.2 and 0.5 eV, against tracer diffusion's −0.07 and 0 (Corvalán Moya 2007), and the cause is unchecked. In an as-grown Ru film, which needn't be at equilibrium, one impurity that segregates in our calculation wasn't enriched at the boundaries (Wang and co-workers). Nothing checks the deepest site or the added volume, and the clean boundaries' energies, which the reports print, failed a check against hot metals, by threefold in W and Mo.", "properties": {"free energy of segregation to the boundaries": {"bar": "unchecked", "least_change_taken_as_resolved": "0.7 eV"}}, "failed": {"a clean boundary's energy": "an error in a change of 0.60 in the logarithm, against a bar of 0.30 and 0.50 for predicting no change"}}, "limits": "Three ordered boundaries stand for a polycrystal's. The sites fill independently, so solutes neither attract nor repel one another, beyond their own images 5 to 10 Å away. Whether the solute would dissolve or precipitate isn't tested. A site is set aside if the boundary rebuilds around it and stays so without the solute. In the small cell one grain can slide about 1 Å towards a solute. Such sites are kept, and their number is rough. A solute with no preference comes out near −0.05 eV, since the sites that are counted can make several monolayers. The boundaries in Ti, hcp Co and Au include twins or other boundaries of low energy, since some that are more general rebuild in the potential. r²SCAN in the DFT code gives hcp Co a fault of −75 mJ/m², against a measured 27 (Korner 1983), and magnetises Pd, which is held nonmagnetic here. The causes are unchecked. A solute with spin starts from one state in each cell, and no lower one is sought. In test cells of non-magnetic metals, of which only Cu's had a grain boundary, other starts lowered none by more than 0.13 eV, except Co in Au (0.7 eV). At the twist boundaries of Ti and hcp Co, the k-mesh lacks some of the cell's symmetry along its long axis, which the DFT code may warn of. The effect wasn't measured.", "values": [{"property": "volume that one dissolved atom adds", "value": 3.155, "unit": "Å³"}, {"property": "free energy of segregation to the boundaries", "value": -0.295, "unit": "eV"}, {"property": "segregation energy at the deepest site that was calculated", "value": -0.267, "unit": "eV"}], "free_energy_of_segregation_eV_by_kelvin": {"400": -0.278, "500": -0.288, "600": -0.302, "700": -0.321, "800": -0.347, "900": -0.377}, "report": "Au is fcc here, with a = 4.124 Å and a bulk modulus of 153 GPa.\nIn the grain, In (in place of one Au, 12 neighbours at 2.93 Å and the next at 4.13) changes the volume by +3.15 Å³, or +18% of one Au atom's. The learned potential PET-OMat relaxed that cell, and r²SCAN's forces on it were too small to ask for a further step.\nThe energy to move one In from the grain to each site, without vibrations, so that a negative one attracts it. The learned potential PET-OMat picked and first relaxed these sites, and r²SCAN in the DFT code relaxed them further wherever its forces asked for that. A site's number names a place in that clean boundary, and is the same for every solute in this metal. Its count can take in other sites that are nearly alike.\n  Σ9(221) tilt, clean 0.28 J/m² at 0 K:\n    -0.15 eV, counted as 7.8 sites/nm² (in place of one Au, 0.1 Å from site 4, with like sites only 2.92 Å apart, 11 neighbours at 2.84–3.09 Å and the next at 3.52)\n    -0.13 eV, counted as 7.8 sites/nm² (in place of one Au, 0.1 Å from site 3, with like sites only 2.92 Å apart, 11 neighbours at 2.74–3.45 Å and the next at 3.98)\n    -0.08 eV, counted as 7.8 sites/nm² (in place of one Au, 0.1 Å from site 6, with like sites only 2.92 Å apart, 11 neighbours at 2.85–3.05 Å and the next at 4.04)\n  Σ11(113) tilt, clean 0.12 J/m² at 0 K:\n    -0.14 eV, counted as 21.3 sites/nm² (in place of one Au, 0.0 Å from site 3, with like sites only 2.92 Å apart, 12 neighbours at 2.92–3.01 Å and the next at 4.14)\n    -0.12 eV, counted as 14.2 sites/nm² (in place of one Au, 0.0 Å from site 1, with like sites only 2.75 Å apart, 11 neighbours at 2.72–3.00 Å and the next at 3.99)\n    -0.00 eV, counted as 7.1 sites/nm² (in place of one Au, 0.0 Å from site 4, with like sites only 2.86 Å apart, 12 neighbours at 2.87–2.99 Å and the next at 4.05)\n  Σ5(100) twist, clean 0.32 J/m² at 0 K:\n    -0.27 eV, counted as 18.8 sites/nm² (in place of one Au, 0.0 Å from site 1, with like sites only 2.70 Å apart, 10 neighbours at 2.68–3.06 Å and the next at 3.64)\n    -0.25 eV, counted as 4.7 sites/nm² (in place of one Au, 0.0 Å from site 2, 12 neighbours at 2.98–3.11 Å and the next at 4.08)\n    -0.15 eV, counted as 18.8 sites/nm² (in place of one Au, 0.1 Å from site 3, 12 neighbours at 2.84–3.12 Å and the next at 4.03)\n    +0.32 eV, counted as 7.1 sites/nm² (interstitial, with like sites only 2.78 Å apart, 11 neighbours at 2.64–3.45 Å and the next at 4.04)\nTo the three boundaries together, at 550 K and a quarter of a monolayer, the free energy of segregation is -0.29 eV. It would be -0.25 without the vibrations and thermal expansion, which are the learned potential's, on the structures that it relaxed.", "cells": [{"cell": "clean grain", "dft_version": "0.2.0", "k_mesh": [6, 6, 6], "energy_eV": -1421658.4147126144, "stress_GPa": [[-0.0061, 0.0, 0.0], [0.0, -0.0061, 0.0], [0.0, 0.0, -0.0061]], "total_site_moment_bohr_magnetons": 0.0, "start_made_by": "the ideal lattice", "start_angstrom": {"symbols": ["Au", "Au", "Au", "Au", "Au", "Au", "Au", "Au", "Au", "Au", "Au", "Au", "Au", "Au", "Au", "Au", "Au", "Au", "Au", "Au", "Au", "Au", "Au", "Au", "Au", "Au", "Au", "Au", "Au", "Au", "Au", "Au", "Au", "Au", "Au", "Au", "Au", "Au", "Au", "Au", "Au", "Au", "Au", "Au", "Au", "Au", "Au", "Au", "Au", "Au", "Au", "Au", "Au", "Au", "Au", "Au", "Au", "Au", "Au", "Au", "Au", "Au", "Au", "Au", "Au", "Au", "Au", "Au", "Au", "Au", "Au", "Au", "Au", "Au", "Au", "Au", "Au", "Au", "Au", "Au", "Au", "Au", "Au", "Au", "Au", "Au", "Au", "Au", "Au", "Au", "Au", "Au", "Au", "Au", "Au", "Au", "Au", "Au", "Au", "Au", "Au", "Au", "Au", "Au", "Au", "Au", "Au", "Au"], "cell": [[12.3729, 0.0, 0.0], [0.0, 12.3729, 0.0], [0.0, 0.0, 12.3729]], "positions": [[0.0, 0.0, 0.0], [0.0, 2.06215, 2.06215], [2.06215, 0.0, 2.06215], [2.06215, 2.06215, 0.0], [0.0, 0.0, 4.1243], [0.0, 2.06215, 6.18645], [2.06215, 0.0, 6.18645], [2.06215, 2.06215, 4.1243], [0.0, 0.0, 8.2486], [0.0, 2.06215, 10.31075], [2.06215, 0.0, 10.31075], [2.06215, 2.06215, 8.2486], [0.0, 4.1243, 0.0], [0.0, 6.18645, 2.06215], [2.06215, 4.1243, 2.06215], [2.06215, 6.18645, 0.0], [0.0, 4.1243, 4.1243], [0.0, 6.18645, 6.18645], [2.06215, 4.1243, 6.18645], [2.06215, 6.18645, 4.1243], [0.0, 4.1243, 8.2486], [0.0, 6.18645, 10.31075], [2.06215, 4.1243, 10.31075], [2.06215, 6.18645, 8.2486], [0.0, 8.2486, 0.0], [0.0, 10.31075, 2.06215], [2.06215, 8.2486, 2.06215], [2.06215, 10.31075, 0.0], [0.0, 8.2486, 4.1243], [0.0, 10.31075, 6.18645], [2.06215, 8.2486, 6.18645], [2.06215, 10.31075, 4.1243], [0.0, 8.2486, 8.2486], [0.0, 10.31075, 10.31075], [2.06215, 8.2486, 10.31075], [2.06215, 10.31075, 8.2486], [4.1243, 0.0, 0.0], [4.1243, 2.06215, 2.06215], [6.18645, 0.0, 2.06215], [6.18645, 2.06215, 0.0], [4.1243, 0.0, 4.1243], [4.1243, 2.06215, 6.18645], [6.18645, 0.0, 6.18645], [6.18645, 2.06215, 4.1243], [4.1243, 0.0, 8.2486], [4.1243, 2.06215, 10.31075], [6.18645, 0.0, 10.31075], [6.18645, 2.06215, 8.2486], [4.1243, 4.1243, 0.0], [4.1243, 6.18645, 2.06215], [6.18645, 4.1243, 2.06215], [6.18645, 6.18645, 0.0], [4.1243, 4.1243, 4.1243], [4.1243, 6.18645, 6.18645], [6.18645, 4.1243, 6.18645], [6.18645, 6.18645, 4.1243], [4.1243, 4.1243, 8.2486], [4.1243, 6.18645, 10.31075], [6.18645, 4.1243, 10.31075], [6.18645, 6.18645, 8.2486], [4.1243, 8.2486, 0.0], [4.1243, 10.31075, 2.06215], [6.18645, 8.2486, 2.06215], [6.18645, 10.31075, 0.0], [4.1243, 8.2486, 4.1243], [4.1243, 10.31075, 6.18645], [6.18645, 8.2486, 6.18645], [6.18645, 10.31075, 4.1243], [4.1243, 8.2486, 8.2486], [4.1243, 10.31075, 10.31075], [6.18645, 8.2486, 10.31075], [6.18645, 10.31075, 8.2486], [8.2486, 0.0, 0.0], [8.2486, 2.06215, 2.06215], [10.31075, 0.0, 2.06215], [10.31075, 2.06215, 0.0], [8.2486, 0.0, 4.1243], [8.2486, 2.06215, 6.18645], [10.31075, 0.0, 6.18645], [10.31075, 2.06215, 4.1243], [8.2486, 0.0, 8.2486], [8.2486, 2.06215, 10.31075], [10.31075, 0.0, 10.31075], [10.31075, 2.06215, 8.2486], [8.2486, 4.1243, 0.0], [8.2486, 6.18645, 2.06215], [10.31075, 4.1243, 2.06215], [10.31075, 6.18645, 0.0], [8.2486, 4.1243, 4.1243], [8.2486, 6.18645, 6.18645], [10.31075, 4.1243, 6.18645], [10.31075, 6.18645, 4.1243], [8.2486, 4.1243, 8.2486], [8.2486, 6.18645, 10.31075], [10.31075, 4.1243, 10.31075], [10.31075, 6.18645, 8.2486], [8.2486, 8.2486, 0.0], [8.2486, 10.31075, 2.06215], [10.31075, 8.2486, 2.06215], [10.31075, 10.31075, 0.0], [8.2486, 8.2486, 4.1243], [8.2486, 10.31075, 6.18645], [10.31075, 8.2486, 6.18645], [10.31075, 10.31075, 4.1243], [8.2486, 8.2486, 8.2486], [8.2486, 10.31075, 10.31075], [10.31075, 8.2486, 10.31075], [10.31075, 10.31075, 8.2486]]}, "relaxed_by_dft_angstrom": {"symbols": ["Au", "Au", "Au", "Au", "Au", "Au", "Au", "Au", "Au", "Au", "Au", "Au", "Au", "Au", "Au", "Au", "Au", "Au", "Au", "Au", "Au", "Au", "Au", "Au", "Au", "Au", "Au", "Au", "Au", "Au", "Au", "Au", "Au", "Au", "Au", "Au", "Au", "Au", "Au", "Au", "Au", "Au", "Au", "Au", "Au", "Au", "Au", "Au", "Au", "Au", "Au", "Au", "Au", "Au", "Au", "Au", "Au", "Au", "Au", "Au", "Au", "Au", "Au", "Au", "Au", "Au", "Au", "Au", "Au", "Au", "Au", "Au", "Au", "Au", "Au", "Au", "Au", "Au", "Au", "Au", "Au", "Au", "Au", "Au", "Au", "Au", "Au", "Au", "Au", "Au", "Au", "Au", "Au", "Au", "Au", "Au", "Au", "Au", "Au", "Au", "Au", "Au", "Au", "Au", "Au", "Au", "Au", "Au"], "cell": [[12.3729, 0.0, 0.0], [0.0, 12.3729, 0.0], [0.0, 0.0, 12.3729]], "positions": [[0.0, 0.0, 0.0], [0.0, 2.06215, 2.06215], [2.06215, 0.0, 2.06215], [2.06215, 2.06215, 0.0], [0.0, 0.0, 4.1243], [0.0, 2.06215, 6.18645], [2.06215, 0.0, 6.18645], [2.06215, 2.06215, 4.1243], [0.0, 0.0, 8.2486], [0.0, 2.06215, 10.31075], [2.06215, 0.0, 10.31075], [2.06215, 2.06215, 8.2486], [0.0, 4.1243, 0.0], [0.0, 6.18645, 2.06215], [2.06215, 4.1243, 2.06215], [2.06215, 6.18645, 0.0], [0.0, 4.1243, 4.1243], [0.0, 6.18645, 6.18645], [2.06215, 4.1243, 6.18645], [2.06215, 6.18645, 4.1243], [0.0, 4.1243, 8.2486], [0.0, 6.18645, 10.31075], [2.06215, 4.1243, 10.31075], [2.06215, 6.18645, 8.2486], [0.0, 8.2486, 0.0], [0.0, 10.31075, 2.06215], [2.06215, 8.2486, 2.06215], [2.06215, 10.31075, 0.0], [0.0, 8.2486, 4.1243], [0.0, 10.31075, 6.18645], [2.06215, 8.2486, 6.18645], [2.06215, 10.31075, 4.1243], [0.0, 8.2486, 8.2486], [0.0, 10.31075, 10.31075], [2.06215, 8.2486, 10.31075], [2.06215, 10.31075, 8.2486], [4.1243, 0.0, 0.0], [4.1243, 2.06215, 2.06215], [6.18645, 0.0, 2.06215], [6.18645, 2.06215, 0.0], [4.1243, 0.0, 4.1243], [4.1243, 2.06215, 6.18645], [6.18645, 0.0, 6.18645], [6.18645, 2.06215, 4.1243], [4.1243, 0.0, 8.2486], [4.1243, 2.06215, 10.31075], [6.18645, 0.0, 10.31075], [6.18645, 2.06215, 8.2486], [4.1243, 4.1243, 0.0], [4.1243, 6.18645, 2.06215], [6.18645, 4.1243, 2.06215], [6.18645, 6.18645, 0.0], [4.1243, 4.1243, 4.1243], [4.1243, 6.18645, 6.18645], [6.18645, 4.1243, 6.18645], [6.18645, 6.18645, 4.1243], [4.1243, 4.1243, 8.2486], [4.1243, 6.18645, 10.31075], [6.18645, 4.1243, 10.31075], [6.18645, 6.18645, 8.2486], [4.1243, 8.2486, 0.0], [4.1243, 10.31075, 2.06215], [6.18645, 8.2486, 2.06215], [6.18645, 10.31075, 0.0], [4.1243, 8.2486, 4.1243], [4.1243, 10.31075, 6.18645], [6.18645, 8.2486, 6.18645], [6.18645, 10.31075, 4.1243], [4.1243, 8.2486, 8.2486], [4.1243, 10.31075, 10.31075], [6.18645, 8.2486, 10.31075], [6.18645, 10.31075, 8.2486], [8.2486, 0.0, 0.0], [8.2486, 2.06215, 2.06215], [10.31075, 0.0, 2.06215], [10.31075, 2.06215, 0.0], [8.2486, 0.0, 4.1243], [8.2486, 2.06215, 6.18645], [10.31075, 0.0, 6.18645], [10.31075, 2.06215, 4.1243], [8.2486, 0.0, 8.2486], [8.2486, 2.06215, 10.31075], [10.31075, 0.0, 10.31075], [10.31075, 2.06215, 8.2486], [8.2486, 4.1243, 0.0], [8.2486, 6.18645, 2.06215], [10.31075, 4.1243, 2.06215], [10.31075, 6.18645, 0.0], [8.2486, 4.1243, 4.1243], [8.2486, 6.18645, 6.18645], [10.31075, 4.1243, 6.18645], [10.31075, 6.18645, 4.1243], [8.2486, 4.1243, 8.2486], [8.2486, 6.18645, 10.31075], [10.31075, 4.1243, 10.31075], [10.31075, 6.18645, 8.2486], [8.2486, 8.2486, 0.0], [8.2486, 10.31075, 2.06215], [10.31075, 8.2486, 2.06215], [10.31075, 10.31075, 0.0], [8.2486, 8.2486, 4.1243], [8.2486, 10.31075, 6.18645], [10.31075, 8.2486, 6.18645], [10.31075, 10.31075, 4.1243], [8.2486, 8.2486, 8.2486], [8.2486, 10.31075, 10.31075], [10.31075, 8.2486, 10.31075], [10.31075, 10.31075, 8.2486]]}}, {"cell": "grain with one In", "site": "in place of one Au, 12 neighbours at 2.93 Å and the next at 4.13", "energy_from_the_grain_eV": 0.0, "k_mesh": [6, 6, 6], "energy_eV": -1414107.228525879, "stress_GPa": [[-0.2606, -0.0, -0.0], [-0.0, -0.2606, -0.0], [-0.0, -0.0, -0.2606]], "total_site_moment_bohr_magnetons": 0.0, "start_made_by": "relaxation in the learned potential PET-OMat", "start_angstrom": {"symbols": ["In", "Au", "Au", "Au", "Au", "Au", "Au", "Au", "Au", "Au", "Au", "Au", "Au", "Au", "Au", "Au", "Au", "Au", "Au", "Au", "Au", "Au", "Au", "Au", "Au", "Au", "Au", "Au", "Au", "Au", "Au", "Au", "Au", "Au", "Au", "Au", "Au", "Au", "Au", "Au", "Au", "Au", "Au", "Au", "Au", "Au", "Au", "Au", "Au", "Au", "Au", "Au", "Au", "Au", "Au", "Au", "Au", "Au", "Au", "Au", "Au", "Au", "Au", "Au", "Au", "Au", "Au", "Au", "Au", "Au", "Au", "Au", "Au", "Au", "Au", "Au", "Au", "Au", "Au", "Au", "Au", "Au", "Au", "Au", "Au", "Au", "Au", "Au", "Au", "Au", "Au", "Au", "Au", "Au", "Au", "Au", "Au", "Au", "Au", "Au", "Au", "Au", "Au", "Au", "Au", "Au", "Au", "Au"], "cell": [[12.3729, 0.0, 0.0], [0.0, 12.3729, 0.0], [0.0, 0.0, 12.3729]], "positions": [[0.001141, 0.002503, 0.005775], [0.001141, 2.076135, 2.079407], [2.074774, 0.002503, 2.079407], [2.074774, 2.076135, 0.005775], [0.001141, 0.002503, 4.140573], [0.001141, 2.067404, 6.192225], [2.066042, 0.002503, 6.192225], [2.06692, 2.068282, 4.134956], [0.001141, 0.002503, 8.243877], [0.001141, 2.076135, 10.305043], [2.074774, 0.002503, 10.305043], [2.06692, 2.068282, 8.249494], [0.001141, 4.137301, 0.005775], [0.001141, 6.188953, 2.070676], [2.06692, 4.131684, 2.071554], [2.066042, 6.188953, 0.005775], [0.001141, 4.134531, 4.137803], [0.001141, 6.188953, 6.192225], [2.065831, 4.128586, 6.192225], [2.065831, 6.188953, 4.131858], [0.001141, 4.134531, 8.246647], [0.001141, 6.188953, 10.313774], [2.06692, 4.131684, 10.312896], [2.065831, 6.188953, 8.252592], [0.001141, 8.240605, 0.005775], [0.001141, 10.301771, 2.079407], [2.06692, 8.246222, 2.071554], [2.074774, 10.301771, 0.005775], [0.001141, 8.243376, 4.137803], [0.001141, 10.310502, 6.192225], [2.065831, 8.24932, 6.192225], [2.06692, 10.309624, 4.134956], [0.001141, 8.243376, 8.246647], [0.001141, 10.301771, 10.305043], [2.06692, 8.246222, 10.312896], [2.06692, 10.309624, 8.249494], [4.13594, 0.002503, 0.005775], [4.130322, 2.068282, 2.071554], [6.187591, 0.002503, 2.070676], [6.187591, 2.067404, 0.005775], [4.133169, 0.002503, 4.137803], [4.127225, 2.067193, 6.192225], [6.187591, 0.002503, 6.192225], [6.187591, 2.067193, 4.131858], [4.133169, 0.002503, 8.246647], [4.130322, 2.068282, 10.312896], [6.187591, 0.002503, 10.313774], [6.187591, 2.067193, 8.252592], [4.133169, 4.134531, 0.005775], [4.127225, 6.188953, 2.070465], [6.187591, 4.128586, 2.070465], [6.187591, 6.188953, 0.005775], [4.127088, 4.12845, 4.131722], [4.126956, 6.188953, 6.192225], [6.187591, 4.128318, 6.192225], [6.187591, 6.188953, 4.13159], [4.127088, 4.12845, 8.252728], [4.127225, 6.188953, 10.313985], [6.187591, 4.128586, 10.313985], [6.187591, 6.188953, 8.252861], [4.133169, 8.243376, 0.005775], [4.130322, 10.309624, 2.071554], [6.187591, 8.24932, 2.070465], [6.187591, 10.310502, 0.005775], [4.127088, 8.249456, 4.131722], [4.127225, 10.310713, 6.192225], [6.187591, 8.249589, 6.192225], [6.187591, 10.310713, 4.131858], [4.127088, 8.249456, 8.252728], [4.130322, 10.309624, 10.312896], [6.187591, 8.24932, 10.313985], [6.187591, 10.310713, 8.252592], [8.239243, 0.002503, 0.005775], [8.244861, 2.068282, 2.071554], [10.300409, 0.002503, 2.079407], [10.300409, 2.076135, 0.005775], [8.242014, 0.002503, 4.137803], [8.247958, 2.067193, 6.192225], [10.309141, 0.002503, 6.192225], [10.308263, 2.068282, 4.134956], [8.242014, 0.002503, 8.246647], [8.244861, 2.068282, 10.312896], [10.300409, 0.002503, 10.305043], [10.308263, 2.068282, 8.249494], [8.242014, 4.134531, 0.005775], [8.247958, 6.188953, 2.070465], [10.308263, 4.131684, 2.071554], [10.309141, 6.188953, 0.005775], [8.248094, 4.12845, 4.131722], [8.248227, 6.188953, 6.192225], [10.309352, 4.128586, 6.192225], [10.309352, 6.188953, 4.131858], [8.248094, 4.12845, 8.252728], [8.247958, 6.188953, 10.313985], [10.308263, 4.131684, 10.312896], [10.309352, 6.188953, 8.252592], [8.242014, 8.243376, 0.005775], [8.244861, 10.309624, 2.071554], [10.308263, 8.246222, 2.071554], [10.300409, 10.301771, 0.005775], [8.248094, 8.249456, 4.131722], [8.247958, 10.310713, 6.192225], [10.309352, 8.24932, 6.192225], [10.308263, 10.309624, 4.134956], [8.248094, 8.249456, 8.252728], [8.244861, 10.309624, 10.312896], [10.308263, 8.246222, 10.312896], [10.308263, 10.309624, 8.249494]]}, "relaxed_by_dft_angstrom": {"symbols": ["In", "Au", "Au", "Au", "Au", "Au", "Au", "Au", "Au", "Au", "Au", "Au", "Au", "Au", "Au", "Au", "Au", "Au", "Au", "Au", "Au", "Au", "Au", "Au", "Au", "Au", "Au", "Au", "Au", "Au", "Au", "Au", "Au", "Au", "Au", "Au", "Au", "Au", "Au", "Au", "Au", "Au", "Au", "Au", "Au", "Au", "Au", "Au", "Au", "Au", "Au", "Au", "Au", "Au", "Au", "Au", "Au", "Au", "Au", "Au", "Au", "Au", "Au", "Au", "Au", "Au", "Au", "Au", "Au", "Au", "Au", "Au", "Au", "Au", "Au", "Au", "Au", "Au", "Au", "Au", "Au", "Au", "Au", "Au", "Au", "Au", "Au", "Au", "Au", "Au", "Au", "Au", "Au", "Au", "Au", "Au", "Au", "Au", "Au", "Au", "Au", "Au", "Au", "Au", "Au", "Au", "Au", "Au"], "cell": [[12.3729, 0.0, 0.0], [0.0, 12.3729, 0.0], [0.0, 0.0, 12.3729]], "positions": [[0.001141, 0.002503, 0.005775], [0.001141, 2.076135, 2.079407], [2.074773, 0.002503, 2.079407], [2.074773, 2.076135, 0.005775], [0.001141, 0.002503, 4.140573], [0.001141, 2.067404, 6.192225], [2.066042, 0.002503, 6.192225], [2.06692, 2.068282, 4.134956], [0.001141, 0.002503, 8.243877], [0.001141, 2.076135, 10.305043], [2.074773, 0.002503, 10.305043], [2.06692, 2.068282, 8.249494], [0.001141, 4.137301, 0.005775], [0.001141, 6.188953, 2.070676], [2.06692, 4.131684, 2.071554], [2.066042, 6.188953, 0.005775], [0.001141, 4.134531, 4.137803], [0.001141, 6.188953, 6.192225], [2.065831, 4.128586, 6.192225], [2.065831, 6.188953, 4.131858], [0.001141, 4.134531, 8.246647], [0.001141, 6.188953, 10.313774], [2.06692, 4.131684, 10.312896], [2.065831, 6.188953, 8.252592], [0.001141, 8.240605, 0.005775], [0.001141, 10.301771, 2.079407], [2.06692, 8.246222, 2.071554], [2.074773, 10.301771, 0.005775], [0.001141, 8.243375, 4.137803], [0.001141, 10.310502, 6.192225], [2.065831, 8.24932, 6.192225], [2.06692, 10.309624, 4.134956], [0.001141, 8.243375, 8.246647], [0.001141, 10.301771, 10.305043], [2.06692, 8.246222, 10.312896], [2.06692, 10.309624, 8.249494], [4.135939, 0.002503, 0.005775], [4.130322, 2.068282, 2.071554], [6.187591, 0.002503, 2.070676], [6.187591, 2.067404, 0.005775], [4.133169, 0.002503, 4.137803], [4.127224, 2.067193, 6.192225], [6.187591, 0.002503, 6.192225], [6.187591, 2.067193, 4.131858], [4.133169, 0.002503, 8.246647], [4.130322, 2.068282, 10.312896], [6.187591, 0.002503, 10.313774], [6.187591, 2.067193, 8.252592], [4.133169, 4.134531, 0.005775], [4.127224, 6.188953, 2.070465], [6.187591, 4.128586, 2.070465], [6.187591, 6.188953, 0.005775], [4.127088, 4.12845, 4.131722], [4.126956, 6.188953, 6.192225], [6.187591, 4.128318, 6.192225], [6.187591, 6.188953, 4.13159], [4.127088, 4.12845, 8.252728], [4.127224, 6.188953, 10.313985], [6.187591, 4.128586, 10.313985], [6.187591, 6.188953, 8.252861], [4.133169, 8.243375, 0.005775], [4.130322, 10.309624, 2.071554], [6.187591, 8.24932, 2.070465], [6.187591, 10.310502, 0.005775], [4.127088, 8.249456, 4.131722], [4.127224, 10.310713, 6.192225], [6.187591, 8.249589, 6.192225], [6.187591, 10.310713, 4.131858], [4.127088, 8.249456, 8.252728], [4.130322, 10.309624, 10.312896], [6.187591, 8.24932, 10.313985], [6.187591, 10.310713, 8.252592], [8.239243, 0.002503, 0.005775], [8.24486, 2.068282, 2.071554], [10.300409, 0.002503, 2.079407], [10.300409, 2.076135, 0.005775], [8.242014, 0.002503, 4.137803], [8.247958, 2.067193, 6.192225], [10.30914, 0.002503, 6.192225], [10.308262, 2.068282, 4.134956], [8.242014, 0.002503, 8.246647], [8.24486, 2.068282, 10.312896], [10.300409, 0.002503, 10.305043], [10.308262, 2.068282, 8.249494], [8.242014, 4.134531, 0.005775], [8.247958, 6.188953, 2.070465], [10.308262, 4.131684, 2.071554], [10.30914, 6.188953, 0.005775], [8.248094, 4.12845, 4.131722], [8.248227, 6.188953, 6.192225], [10.309351, 4.128586, 6.192225], [10.309351, 6.188953, 4.131858], [8.248094, 4.12845, 8.252728], [8.247958, 6.188953, 10.313985], [10.308262, 4.131684, 10.312896], [10.309351, 6.188953, 8.252592], [8.242014, 8.243375, 0.005775], [8.24486, 10.309624, 2.071554], [10.308262, 8.246222, 2.071554], [10.300409, 10.301771, 0.005775], [8.248094, 8.249456, 4.131722], [8.247958, 10.310713, 6.192225], [10.309351, 8.24932, 6.192225], [10.308262, 10.309624, 4.134956], [8.248094, 8.249456, 8.252728], [8.24486, 10.309624, 10.312896], [10.308262, 8.246222, 10.312896], [10.308262, 10.309624, 8.249494]]}}, {"cell": "clean Σ9(221) tilt boundary", "k_mesh": [4, 4, 2], "energy_eV": -1263693.6479817806, "stress_GPa": [[1.8215, -0.0, -0.0], [-0.0, 0.8446, -0.0224], [-0.0, -0.0224, 0.1522]], "total_site_moment_bohr_magnetons": 0.0, "start_made_by": "relaxation in the learned potential PET-OMat", "start_angstrom": {"symbols": ["Au", "Au", "Au", "Au", "Au", "Au", "Au", "Au", "Au", "Au", "Au", "Au", "Au", "Au", "Au", "Au", "Au", "Au", "Au", "Au", "Au", "Au", "Au", "Au", "Au", "Au", "Au", "Au", "Au", "Au", "Au", "Au", "Au", "Au", "Au", "Au", "Au", "Au", "Au", "Au", "Au", "Au", "Au", "Au", "Au", "Au", "Au", "Au", "Au", "Au", "Au", "Au", "Au", "Au", "Au", "Au", "Au", "Au", "Au", "Au", "Au", "Au", "Au", "Au", "Au", "Au", "Au", "Au", "Au", "Au", "Au", "Au", "Au", "Au", "Au", "Au", "Au", "Au", "Au", "Au", "Au", "Au", "Au", "Au", "Au", "Au", "Au", "Au", "Au", "Au", "Au", "Au", "Au", "Au", "Au", "Au"], "cell": [[8.748961, -0.0, -0.0], [-0.0, 8.748961, -0.0], [-0.0, 0.874896, 22.723757]], "positions": [[0.733412, 8.960013, 17.651786], [2.191572, 2.654693, 18.190773], [0.733412, 5.008933, 18.8799], [2.191572, 7.443583, 19.701152], [0.733412, 1.157521, 20.371398], [2.191572, 3.588873, 20.951993], [0.733412, 5.997183, 21.730097], [2.191572, 8.419217, 22.417087], [0.733412, 1.274692, 0.333305], [2.191572, 3.696726, 1.020296], [0.733412, 6.105035, 1.798399], [2.191572, 8.536388, 2.378995], [0.733412, 2.250326, 3.049241], [2.191572, 4.684976, 3.870492], [0.733412, 7.039216, 4.559619], [2.191572, 0.733896, 5.098607], [2.191572, 6.579051, 16.989356], [0.733412, 2.227644, 15.759791], [2.191572, 4.598527, 15.063931], [0.733412, 7.06246, 14.569688], [2.191572, 0.665099, 13.858661], [0.733412, 3.07793, 13.030464], [2.191572, 5.591557, 12.386317], [0.733412, 8.031318, 11.790418], [2.191572, 1.662591, 10.959975], [0.733412, 4.102352, 10.364076], [2.191572, 6.615979, 9.719929], [0.733412, 9.02881, 8.891731], [2.191572, 2.631449, 8.180705], [0.733412, 5.095382, 7.686462], [2.191572, 7.466265, 6.990602], [0.733412, 3.114858, 5.761037], [3.649732, 8.960013, 17.651786], [5.107893, 2.654693, 18.190773], [3.649732, 5.008933, 18.8799], [5.107893, 7.443583, 19.701152], [3.649732, 1.157521, 20.371398], [5.107893, 3.588873, 20.951993], [3.649732, 5.997183, 21.730097], [5.107893, 8.419217, 22.417087], [3.649732, 1.274692, 0.333305], [5.107893, 3.696726, 1.020296], [3.649732, 6.105035, 1.798399], [5.107893, 8.536388, 2.378995], [3.649732, 2.250326, 3.049241], [5.107893, 4.684976, 3.870492], [3.649732, 7.039216, 4.559619], [5.107893, 0.733896, 5.098607], [5.107893, 6.579051, 16.989356], [3.649732, 2.227644, 15.759791], [5.107893, 4.598527, 15.063931], [3.649732, 7.06246, 14.569688], [5.107893, 0.665099, 13.858661], [3.649732, 3.07793, 13.030464], [5.107893, 5.591557, 12.386317], [3.649732, 8.031318, 11.790418], [5.107893, 1.662591, 10.959975], [3.649732, 4.102352, 10.364076], [5.107893, 6.615979, 9.719929], [3.649732, 9.02881, 8.891731], [5.107893, 2.631449, 8.180705], [3.649732, 5.095382, 7.686462], [5.107893, 7.466265, 6.990602], [3.649732, 3.114858, 5.761037], [6.566053, 8.960013, 17.651786], [8.024213, 2.654693, 18.190773], [6.566053, 5.008933, 18.8799], [8.024213, 7.443583, 19.701152], [6.566053, 1.157521, 20.371398], [8.024213, 3.588873, 20.951993], [6.566053, 5.997183, 21.730097], [8.024213, 8.419217, 22.417087], [6.566053, 1.274692, 0.333305], [8.024213, 3.696726, 1.020296], [6.566053, 6.105035, 1.798399], [8.024213, 8.536388, 2.378995], [6.566053, 2.250326, 3.049241], [8.024213, 4.684976, 3.870492], [6.566053, 7.039216, 4.559619], [8.024213, 0.733896, 5.098607], [8.024213, 6.579051, 16.989356], [6.566053, 2.227644, 15.759791], [8.024213, 4.598527, 15.063931], [6.566053, 7.06246, 14.569688], [8.024213, 0.665099, 13.858661], [6.566053, 3.07793, 13.030464], [8.024213, 5.591557, 12.386317], [6.566053, 8.031318, 11.790418], [8.024213, 1.662591, 10.959975], [6.566053, 4.102352, 10.364076], [8.024213, 6.615979, 9.719929], [6.566053, 9.02881, 8.891731], [8.024213, 2.631449, 8.180705], [6.566053, 5.095382, 7.686462], [8.024213, 7.466265, 6.990602], [6.566053, 3.114858, 5.761037]]}, "relaxed_by_dft_angstrom": {"symbols": ["Au", "Au", "Au", "Au", "Au", "Au", "Au", "Au", "Au", "Au", "Au", "Au", "Au", "Au", "Au", "Au", "Au", "Au", "Au", "Au", "Au", "Au", "Au", "Au", "Au", "Au", "Au", "Au", "Au", "Au", "Au", "Au", "Au", "Au", "Au", "Au", "Au", "Au", "Au", "Au", "Au", "Au", "Au", "Au", "Au", "Au", "Au", "Au", "Au", "Au", "Au", "Au", "Au", "Au", "Au", "Au", "Au", "Au", "Au", "Au", "Au", "Au", "Au", "Au", "Au", "Au", "Au", "Au", "Au", "Au", "Au", "Au", "Au", "Au", "Au", "Au", "Au", "Au", "Au", "Au", "Au", "Au", "Au", "Au", "Au", "Au", "Au", "Au", "Au", "Au", "Au", "Au", "Au", "Au", "Au", "Au"], "cell": [[8.748961, 0.0, 0.0], [0.0, 8.748961, 0.0], [0.0, 0.874896, 22.723757]], "positions": [[0.733412, 8.955521, 17.629233], [2.191572, 2.656861, 18.177018], [0.733412, 5.007063, 18.882518], [2.191572, 7.455437, 19.694462], [0.733412, 1.166417, 20.348328], [2.191572, 3.591299, 20.96301], [0.733412, 6.002419, 21.722182], [2.191572, 8.431066, 22.413244], [0.733412, 1.262843, 0.337149], [2.191572, 3.69149, 1.02821], [0.733412, 6.10261, 1.787383], [2.191572, 8.527492, 2.402065], [0.733412, 2.238472, 3.055931], [2.191572, 4.686846, 3.867875], [0.733412, 7.037048, 4.573375], [2.191572, 0.738388, 5.12116], [2.191572, 6.568374, 16.993431], [0.733412, 2.22723, 15.748321], [2.191572, 4.59751, 15.075037], [0.733412, 7.068918, 14.577137], [2.191572, 0.666951, 13.856788], [0.733412, 3.088457, 13.025806], [2.191572, 5.590352, 12.39871], [0.733412, 8.030089, 11.785881], [2.191572, 1.66382, 10.964511], [0.733412, 4.103557, 10.351683], [2.191572, 6.605452, 9.724587], [0.733412, 9.026958, 8.893605], [2.191572, 2.624991, 8.173255], [0.733412, 5.096399, 7.675355], [2.191572, 7.466679, 7.002071], [0.733412, 3.125535, 5.756962], [3.649732, 8.955521, 17.629233], [5.107893, 2.656861, 18.177018], [3.649732, 5.007063, 18.882518], [5.107893, 7.455437, 19.694462], [3.649732, 1.166417, 20.348328], [5.107893, 3.591299, 20.96301], [3.649732, 6.002419, 21.722182], [5.107893, 8.431066, 22.413244], [3.649732, 1.262843, 0.337149], [5.107893, 3.69149, 1.02821], [3.649732, 6.10261, 1.787383], [5.107893, 8.527492, 2.402065], [3.649732, 2.238472, 3.055931], [5.107893, 4.686846, 3.867875], [3.649732, 7.037048, 4.573375], [5.107893, 0.738388, 5.12116], [5.107893, 6.568374, 16.993431], [3.649732, 2.22723, 15.748321], [5.107893, 4.59751, 15.075037], [3.649732, 7.068918, 14.577137], [5.107893, 0.666951, 13.856788], [3.649732, 3.088457, 13.025806], [5.107893, 5.590352, 12.39871], [3.649732, 8.030089, 11.785881], [5.107893, 1.66382, 10.964511], [3.649732, 4.103557, 10.351683], [5.107893, 6.605452, 9.724587], [3.649732, 9.026958, 8.893605], [5.107893, 2.624991, 8.173255], [3.649732, 5.096399, 7.675355], [5.107893, 7.466679, 7.002071], [3.649732, 3.125535, 5.756962], [6.566053, 8.955521, 17.629233], [8.024213, 2.656861, 18.177018], [6.566053, 5.007063, 18.882518], [8.024213, 7.455437, 19.694462], [6.566053, 1.166417, 20.348328], [8.024213, 3.591299, 20.96301], [6.566053, 6.002419, 21.722182], [8.024213, 8.431066, 22.413244], [6.566053, 1.262843, 0.337149], [8.024213, 3.69149, 1.02821], [6.566053, 6.10261, 1.787383], [8.024213, 8.527492, 2.402065], [6.566053, 2.238472, 3.055931], [8.024213, 4.686846, 3.867875], [6.566053, 7.037048, 4.573375], [8.024213, 0.738388, 5.12116], [8.024213, 6.568374, 16.993431], [6.566053, 2.22723, 15.748321], [8.024213, 4.59751, 15.075037], [6.566053, 7.068918, 14.577137], [8.024213, 0.666951, 13.856788], [6.566053, 3.088457, 13.025806], [8.024213, 5.590352, 12.39871], [6.566053, 8.030089, 11.785881], [8.024213, 1.66382, 10.964511], [6.566053, 4.103557, 10.351683], [8.024213, 6.605452, 9.724587], [6.566053, 9.026958, 8.893605], [8.024213, 2.624991, 8.173255], [6.566053, 5.096399, 7.675355], [8.024213, 7.466679, 7.002071], [6.566053, 3.125535, 5.756962]]}}, {"cell": "Σ9(221) tilt boundary with one In", "site": "in place of one Au, 0.1 Å from site 4, with like sites only 2.92 Å apart, 11 neighbours at 2.84–3.09 Å and the next at 3.52", "energy_from_the_grain_eV": -0.15, "k_mesh": [4, 4, 2], "energy_eV": -1256142.6084877115, "stress_GPa": [[1.7056, -0.0, -0.0], [-0.0, 0.5458, -0.0187], [-0.0, -0.0187, -0.2281]], "total_site_moment_bohr_magnetons": 0.0, "start_made_by": "relaxation in the learned potential PET-OMat", "start_angstrom": {"symbols": ["Au", "Au", "Au", "Au", "Au", "Au", "Au", "Au", "Au", "Au", "Au", "Au", "Au", "Au", "Au", "Au", "Au", "Au", "Au", "Au", "Au", "Au", "Au", "Au", "Au", "Au", "Au", "Au", "In", "Au", "Au", "Au", "Au", "Au", "Au", "Au", "Au", "Au", "Au", "Au", "Au", "Au", "Au", "Au", "Au", "Au", "Au", "Au", "Au", "Au", "Au", "Au", "Au", "Au", "Au", "Au", "Au", "Au", "Au", "Au", "Au", "Au", "Au", "Au", "Au", "Au", "Au", "Au", "Au", "Au", "Au", "Au", "Au", "Au", "Au", "Au", "Au", "Au", "Au", "Au", "Au", "Au", "Au", "Au", "Au", "Au", "Au", "Au", "Au", "Au", "Au", "Au", "Au", "Au", "Au", "Au"], "cell": [[8.748961, 0.0, 0.0], [0.0, 8.748961, 0.0], [0.0, 0.874896, 22.723757]], "positions": [[0.734558, 8.958367, 17.64021], [2.192516, 2.662113, 18.180993], [0.734613, 5.011095, 18.887268], [2.192516, 7.460237, 19.699621], [0.734891, 1.175122, 20.353073], [2.192516, 3.59956, 20.966615], [0.734364, 6.011736, 21.723653], [2.192516, 8.441211, 22.414848], [0.734649, 1.271705, 0.339175], [2.192516, 3.704064, 1.02592], [0.734912, 6.11947, 1.78478], [2.192516, 8.539535, 2.408232], [0.734964, 2.251499, 3.047516], [2.192516, 4.711384, 3.859079], [0.732121, 7.056555, 4.578015], [2.192516, 0.753398, 5.130023], [2.192516, 6.574556, 17.000195], [0.733125, 2.222435, 15.75704], [2.192516, 4.593134, 15.096073], [0.732567, 7.062999, 14.584832], [2.192516, 0.657743, 13.873589], [0.732907, 3.085784, 13.042701], [2.192516, 5.579945, 12.420425], [0.733185, 8.013723, 11.79815], [2.192516, 1.648964, 10.995536], [0.737309, 4.094915, 10.359022], [2.192516, 6.582715, 9.737123], [0.729752, 8.997645, 8.921331], [2.192516, 2.567179, 8.126656], [0.724241, 5.105863, 7.677976], [2.192516, 7.462743, 7.001714], [0.725722, 3.151801, 5.734426], [3.650475, 8.958367, 17.64021], [5.108879, 2.66103, 18.182807], [3.650419, 5.011095, 18.887268], [5.109445, 7.461293, 19.700369], [3.650142, 1.175122, 20.353073], [5.109021, 3.599124, 20.966322], [3.650668, 6.011736, 21.723653], [5.107702, 8.443846, 22.415045], [3.650383, 1.271705, 0.339175], [5.109309, 3.704775, 1.026266], [3.650121, 6.11947, 1.78478], [5.108283, 8.543667, 2.408057], [3.650069, 2.251499, 3.047516], [5.112077, 4.714945, 3.85412], [3.652912, 7.056555, 4.578015], [5.110434, 0.760684, 5.125688], [5.108051, 6.572637, 17.00209], [3.651907, 2.222435, 15.75704], [5.109118, 4.595643, 15.092331], [3.652466, 7.062999, 14.584832], [5.108393, 0.663089, 13.864528], [3.652126, 3.085784, 13.042701], [5.112088, 5.581968, 12.414579], [3.651848, 8.013723, 11.79815], [5.110392, 1.66009, 10.979092], [3.647723, 4.094915, 10.359022], [5.116389, 6.588392, 9.737682], [3.65528, 8.997645, 8.921331], [5.111392, 2.615585, 8.163833], [3.660792, 5.105863, 7.677976], [5.116307, 7.486488, 7.00421], [3.65931, 3.151801, 5.734426], [6.566997, 8.958805, 17.63773], [8.025115, 2.66103, 18.182807], [6.566997, 5.010729, 18.885711], [8.024548, 7.461293, 19.700369], [6.566997, 1.174314, 20.352493], [8.024973, 3.599124, 20.966322], [6.566997, 6.011648, 21.722606], [8.026291, 8.443846, 22.415045], [6.566997, 1.273447, 0.339635], [8.024685, 3.704775, 1.026266], [6.566997, 6.124562, 1.777379], [8.025711, 8.543667, 2.408057], [6.566997, 2.255948, 3.053701], [8.021916, 4.714945, 3.85412], [6.566997, 7.063383, 4.571548], [8.023559, 0.760684, 5.125688], [8.025942, 6.572637, 17.00209], [6.566997, 2.22466, 15.75566], [8.024876, 4.595643, 15.092331], [6.566997, 7.071158, 14.591643], [8.025601, 0.663089, 13.864528], [6.566997, 3.088598, 13.037984], [8.021906, 5.581968, 12.414579], [6.566997, 8.024171, 11.797193], [8.023602, 1.66009, 10.979092], [6.566997, 4.090881, 10.356194], [8.017605, 6.588392, 9.737682], [6.566997, 9.020756, 8.913133], [8.022601, 2.615585, 8.163833], [6.566997, 5.10532, 7.68032], [8.017686, 7.486488, 7.00421], [6.566997, 3.156894, 5.745678]]}, "relaxed_by_dft_angstrom": {"symbols": ["Au", "Au", "Au", "Au", "Au", "Au", "Au", "Au", "Au", "Au", "Au", "Au", "Au", "Au", "Au", "Au", "Au", "Au", "Au", "Au", "Au", "Au", "Au", "Au", "Au", "Au", "Au", "Au", "In", "Au", "Au", "Au", "Au", "Au", "Au", "Au", "Au", "Au", "Au", "Au", "Au", "Au", "Au", "Au", "Au", "Au", "Au", "Au", "Au", "Au", "Au", "Au", "Au", "Au", "Au", "Au", "Au", "Au", "Au", "Au", "Au", "Au", "Au", "Au", "Au", "Au", "Au", "Au", "Au", "Au", "Au", "Au", "Au", "Au", "Au", "Au", "Au", "Au", "Au", "Au", "Au", "Au", "Au", "Au", "Au", "Au", "Au", "Au", "Au", "Au", "Au", "Au", "Au", "Au", "Au", "Au"], "cell": [[8.748961, 0.0, 0.0], [0.0, 8.748961, 0.0], [0.0, 0.874896, 22.723757]], "positions": [[0.733244, 8.958923, 17.644391], [2.192516, 2.662042, 18.185627], [0.734417, 5.010632, 18.887148], [2.192516, 7.460153, 19.701167], [0.73484, 1.173882, 20.355772], [2.192516, 3.600744, 20.964763], [0.733888, 6.010931, 21.722791], [2.192516, 8.439805, 22.411323], [0.734828, 1.280438, 0.334637], [2.192516, 3.710365, 1.025048], [0.73356, 6.120827, 1.782835], [2.192516, 8.542193, 2.389914], [0.733982, 2.255396, 3.046556], [2.192516, 4.703825, 3.85871], [0.731894, 7.047919, 4.569053], [2.192516, 0.743058, 5.10412], [2.192516, 6.576378, 17.004524], [0.733396, 2.224548, 15.7622], [2.192516, 4.595681, 15.097333], [0.730945, 7.066372, 14.592908], [2.192516, 0.659186, 13.880175], [0.733825, 3.086895, 13.045285], [2.192516, 5.587376, 12.4265], [0.735747, 8.019736, 11.802334], [2.192516, 1.653732, 10.987027], [0.740904, 4.096664, 10.368839], [2.192516, 6.590502, 9.736995], [0.732752, 9.006169, 8.910816], [2.192516, 2.563912, 8.116427], [0.729631, 5.097053, 7.692561], [2.192516, 7.460582, 6.992379], [0.723894, 3.140327, 5.744158], [3.651789, 8.958923, 17.644391], [5.109186, 2.66048, 18.185896], [3.650615, 5.010632, 18.887148], [5.109654, 7.460338, 19.7017], [3.650192, 1.173882, 20.355772], [5.108716, 3.600038, 20.965011], [3.651144, 6.010931, 21.722791], [5.107853, 8.443946, 22.411654], [3.650204, 1.280438, 0.334637], [5.109721, 3.709531, 1.025063], [3.651472, 6.120827, 1.782835], [5.108254, 8.545844, 2.394179], [3.65105, 2.255396, 3.046556], [5.111959, 4.706926, 3.853405], [3.653139, 7.047919, 4.569053], [5.110346, 0.746503, 5.111321], [5.108123, 6.572251, 17.005487], [3.651637, 2.224548, 15.7622], [5.109389, 4.597499, 15.091611], [3.654087, 7.066372, 14.592908], [5.107283, 0.667254, 13.865669], [3.651207, 3.086895, 13.045285], [5.111227, 5.591234, 12.417872], [3.649286, 8.019736, 11.802334], [5.109246, 1.661299, 10.979569], [3.644128, 4.096664, 10.368839], [5.114459, 6.595889, 9.738635], [3.652281, 9.006169, 8.910816], [5.113883, 2.613609, 8.16917], [3.655401, 5.097053, 7.692561], [5.114522, 7.474233, 7.00018], [3.661138, 3.140327, 5.744158], [6.566997, 8.958155, 17.640166], [8.024807, 2.66048, 18.185896], [6.566997, 5.009841, 18.888069], [8.02434, 7.460338, 19.7017], [6.566997, 1.174332, 20.354768], [8.025278, 3.600038, 20.965011], [6.566997, 6.011805, 21.722628], [8.02614, 8.443946, 22.411654], [6.566997, 1.280152, 0.33641], [8.024273, 3.709531, 1.025063], [6.566997, 6.125523, 1.776332], [8.025739, 8.545844, 2.394179], [6.566997, 2.255628, 3.051694], [8.022035, 4.706926, 3.853405], [6.566997, 7.053839, 4.56442], [8.023648, 0.746503, 5.111321], [8.02587, 6.572251, 17.005487], [6.566997, 2.223716, 15.758907], [8.024604, 4.597499, 15.091611], [6.566997, 7.07756, 14.59855], [8.026711, 0.667254, 13.865669], [6.566997, 3.090703, 13.04145], [8.022767, 5.591234, 12.417872], [6.566997, 8.028526, 11.802891], [8.024748, 1.661299, 10.979569], [6.566997, 4.097463, 10.368947], [8.019534, 6.595889, 9.738635], [6.566997, 9.017746, 8.910672], [8.02011, 2.613609, 8.16917], [6.566997, 5.097405, 7.686272], [8.019471, 7.474233, 7.00018], [6.566997, 3.142595, 5.746001]]}}, {"cell": "Σ9(221) tilt boundary with one In", "site": "in place of one Au, 0.1 Å from site 3, with like sites only 2.92 Å apart, 11 neighbours at 2.74–3.45 Å and the next at 3.98", "energy_from_the_grain_eV": -0.126, "k_mesh": [4, 4, 2], "energy_eV": -1256142.5865963881, "stress_GPa": [[1.6965, -0.0, -0.0], [-0.0, 0.5328, -0.0372], [-0.0, -0.0372, -0.1708]], "total_site_moment_bohr_magnetons": 0.0, "start_made_by": "relaxation in the learned potential PET-OMat", "start_angstrom": {"symbols": ["Au", "Au", "Au", "Au", "Au", "Au", "Au", "Au", "Au", "Au", "Au", "Au", "Au", "Au", "Au", "Au", "Au", "Au", "Au", "Au", "Au", "Au", "Au", "Au", "Au", "Au", "Au", "Au", "Au", "Au", "Au", "Au", "Au", "Au", "Au", "Au", "Au", "Au", "Au", "Au", "Au", "Au", "Au", "Au", "Au", "Au", "Au", "Au", "Au", "Au", "Au", "Au", "Au", "Au", "Au", "Au", "Au", "Au", "Au", "Au", "Au", "Au", "Au", "Au", "Au", "Au", "Au", "Au", "Au", "Au", "Au", "Au", "Au", "Au", "Au", "Au", "Au", "Au", "Au", "In", "Au", "Au", "Au", "Au", "Au", "Au", "Au", "Au", "Au", "Au", "Au", "Au", "Au", "Au", "Au", "Au"], "cell": [[8.748961, 0.0, 0.0], [0.0, 8.748961, 0.0], [0.0, 0.874896, 22.723757]], "positions": [[0.733869, 8.957256, 17.636849], [2.192044, 2.659699, 18.179077], [0.734236, 5.009415, 18.882461], [2.189798, 7.460465, 19.694129], [0.733283, 1.172398, 20.35249], [2.192343, 3.594578, 20.963264], [0.732216, 6.007735, 21.720231], [2.191184, 8.439611, 22.41285], [0.730623, 1.262153, 0.342587], [2.194535, 3.698036, 1.011265], [0.729628, 6.115394, 1.776593], [2.192791, 8.530893, 2.411919], [0.738955, 2.241987, 3.060466], [2.200726, 4.696436, 3.831583], [0.739063, 7.046121, 4.577407], [2.201185, 0.756452, 5.141503], [2.192781, 6.57095, 16.995401], [0.73485, 2.22106, 15.752507], [2.192245, 4.593164, 15.084554], [0.735311, 7.065808, 14.582247], [2.193602, 0.664887, 13.86027], [0.734891, 3.082743, 13.034113], [2.1929, 5.589142, 12.410555], [0.735122, 8.03196, 11.794445], [2.192154, 1.660057, 10.963639], [0.732985, 4.097817, 10.36943], [2.194788, 6.609158, 9.739027], [0.732732, 9.023915, 8.893097], [2.196708, 2.620908, 8.175397], [0.741822, 5.098268, 7.713246], [2.197775, 7.46025, 7.004149], [0.759726, 3.187208, 5.751477], [3.650677, 8.957209, 17.635047], [5.109309, 2.659699, 18.179077], [3.650677, 5.009171, 18.881845], [5.111555, 7.460465, 19.694129], [3.650677, 1.171876, 20.349904], [5.10901, 3.594578, 20.963264], [3.650677, 6.012614, 21.707388], [5.110169, 8.439611, 22.41285], [3.650677, 1.263125, 0.340456], [5.106818, 3.698036, 1.011265], [3.650677, 6.115233, 1.769413], [5.108562, 8.530893, 2.411919], [3.650677, 2.241234, 3.046159], [5.100627, 4.696436, 3.831583], [3.650677, 7.042594, 4.572144], [5.100168, 0.756452, 5.141503], [5.108572, 6.57095, 16.995401], [3.650677, 2.223507, 15.752536], [5.109108, 4.593164, 15.084554], [3.650677, 7.065804, 14.581901], [5.107751, 0.664887, 13.86027], [3.650677, 3.08474, 13.032059], [5.108453, 5.589142, 12.410555], [3.650677, 8.03087, 11.791883], [5.109199, 1.660057, 10.963639], [3.650677, 4.101002, 10.365358], [5.106565, 6.609158, 9.739027], [3.650677, 9.025142, 8.890747], [5.104645, 2.620908, 8.175397], [3.650677, 5.095862, 7.695357], [5.103579, 7.46025, 7.004149], [3.650677, 3.159391, 5.74784], [6.567484, 8.957256, 17.636849], [8.025157, 2.659699, 18.17932], [6.567118, 5.009415, 18.882461], [8.025157, 7.455931, 19.691966], [6.56807, 1.172398, 20.35249], [8.025157, 3.596377, 20.964381], [6.569137, 6.007735, 21.720231], [8.025157, 8.438988, 22.413987], [6.57073, 1.262153, 0.342587], [8.025157, 3.69195, 1.028458], [6.571725, 6.115394, 1.776593], [8.025157, 8.544313, 2.446442], [6.562398, 2.241987, 3.060466], [8.025157, 4.708691, 3.853653], [6.562291, 7.046121, 4.577407], [8.025157, 0.800013, 5.260785], [8.025157, 6.570716, 16.99281], [6.566503, 2.22106, 15.752507], [8.025157, 4.591017, 15.08582], [6.566042, 7.065808, 14.582247], [8.025157, 0.663393, 13.862139], [6.566462, 3.082743, 13.034113], [8.025157, 5.589641, 12.417468], [6.566231, 8.03196, 11.794445], [8.025157, 1.661131, 10.964403], [6.568368, 4.097817, 10.36943], [8.025157, 6.603293, 9.752022], [6.568621, 9.023915, 8.893097], [8.025157, 2.62351, 8.160035], [6.559531, 5.098268, 7.713246], [8.025157, 7.4318, 7.017446], [6.541627, 3.187208, 5.751477]]}, "relaxed_by_dft_angstrom": {"symbols": ["Au", "Au", "Au", "Au", "Au", "Au", "Au", "Au", "Au", "Au", "Au", "Au", "Au", "Au", "Au", "Au", "Au", "Au", "Au", "Au", "Au", "Au", "Au", "Au", "Au", "Au", "Au", "Au", "Au", "Au", "Au", "Au", "Au", "Au", "Au", "Au", "Au", "Au", "Au", "Au", "Au", "Au", "Au", "Au", "Au", "Au", "Au", "Au", "Au", "Au", "Au", "Au", "Au", "Au", "Au", "Au", "Au", "Au", "Au", "Au", "Au", "Au", "Au", "Au", "Au", "Au", "Au", "Au", "Au", "Au", "Au", "Au", "Au", "Au", "Au", "Au", "Au", "Au", "Au", "In", "Au", "Au", "Au", "Au", "Au", "Au", "Au", "Au", "Au", "Au", "Au", "Au", "Au", "Au", "Au", "Au"], "cell": [[8.748961, 0.0, 0.0], [0.0, 8.748961, 0.0], [0.0, 0.874896, 22.723757]], "positions": [[0.734013, 8.956338, 17.636268], [2.191594, 2.656153, 18.185966], [0.734094, 5.007697, 18.881718], [2.190285, 7.456329, 19.69364], [0.732513, 1.167439, 20.353785], [2.192021, 3.596258, 20.96035], [0.731677, 6.007002, 21.721122], [2.191664, 8.437571, 22.40672], [0.731389, 1.273601, 0.333141], [2.192683, 3.706471, 1.014268], [0.728703, 6.118922, 1.779759], [2.191822, 8.53666, 2.387375], [0.736757, 2.242191, 3.058714], [2.198057, 4.692425, 3.839132], [0.738361, 7.043196, 4.570067], [2.198737, 0.743838, 5.118116], [2.192493, 6.570486, 16.996522], [0.735316, 2.227569, 15.75876], [2.192892, 4.59701, 15.079826], [0.73536, 7.069251, 14.585338], [2.193315, 0.666985, 13.869192], [0.735196, 3.084377, 13.037183], [2.192541, 5.590272, 12.407283], [0.734884, 8.030495, 11.801064], [2.193214, 1.660427, 10.972688], [0.733984, 4.097357, 10.369804], [2.19392, 6.609481, 9.735014], [0.733101, 9.021563, 8.907697], [2.198038, 2.624883, 8.188546], [0.735165, 5.098272, 7.707817], [2.19616, 7.466156, 7.00128], [0.759912, 3.162665, 5.760962], [3.650677, 8.956013, 17.636389], [5.109759, 2.656153, 18.185966], [3.650677, 5.007345, 18.879403], [5.111068, 7.456329, 19.69364], [3.650677, 1.168934, 20.351183], [5.109332, 3.596258, 20.96035], [3.650677, 6.009547, 21.709699], [5.109689, 8.437571, 22.40672], [3.650677, 1.275014, 0.331954], [5.10867, 3.706471, 1.014268], [3.650677, 6.118691, 1.77251], [5.109531, 8.53666, 2.387375], [3.650677, 2.247182, 3.042039], [5.103296, 4.692425, 3.839132], [3.650677, 7.035408, 4.564867], [5.102617, 0.743838, 5.118116], [5.10886, 6.570486, 16.996522], [3.650677, 2.228874, 15.760666], [5.108461, 4.59701, 15.079826], [3.650677, 7.067941, 14.583649], [5.108039, 0.666985, 13.869192], [3.650677, 3.084131, 13.035964], [5.108812, 5.590272, 12.407283], [3.650677, 8.030811, 11.798158], [5.108139, 1.660427, 10.972688], [3.650677, 4.104618, 10.368677], [5.107434, 6.609481, 9.735014], [3.650677, 9.023352, 8.900589], [5.103315, 2.624883, 8.188546], [3.650677, 5.097039, 7.693584], [5.105193, 7.466156, 7.00128], [3.650677, 3.143515, 5.755607], [6.56734, 8.956338, 17.636268], [8.025157, 2.655713, 18.184964], [6.567259, 5.007697, 18.881718], [8.025157, 7.451989, 19.691191], [6.56884, 1.167439, 20.353785], [8.025157, 3.597975, 20.962377], [6.569676, 6.007002, 21.721122], [8.025157, 8.436977, 22.41085], [6.569964, 1.273601, 0.333141], [8.025157, 3.698744, 1.031165], [6.57265, 6.118922, 1.779759], [8.025157, 8.550459, 2.428335], [6.564597, 2.242191, 3.058714], [8.025157, 4.701559, 3.861826], [6.562993, 7.043196, 4.570067], [8.025157, 0.793167, 5.2394], [8.025157, 6.570375, 16.994275], [6.566037, 2.227569, 15.75876], [8.025157, 4.595153, 15.082005], [6.565993, 7.069251, 14.585338], [8.025157, 0.66714, 13.869411], [6.566157, 3.084377, 13.037183], [8.025157, 5.58949, 12.413327], [6.566469, 8.030495, 11.801064], [8.025157, 1.662549, 10.973062], [6.567369, 4.097357, 10.369804], [8.025157, 6.603682, 9.745053], [6.568253, 9.021563, 8.907697], [8.025157, 2.618941, 8.17073], [6.566188, 5.098272, 7.707817], [8.025157, 7.450682, 7.006482], [6.541441, 3.162665, 5.760962]]}}, {"cell": "Σ9(221) tilt boundary with one In", "site": "in place of one Au, 0.1 Å from site 6, with like sites only 2.92 Å apart, 11 neighbours at 2.85–3.05 Å and the next at 4.04", "energy_from_the_grain_eV": -0.078, "k_mesh": [4, 4, 2], "energy_eV": -1256142.539997576, "stress_GPa": [[1.6947, -0.0, -0.0], [-0.0, 0.4718, -0.0292], [-0.0, -0.0292, -0.0942]], "total_site_moment_bohr_magnetons": 0.0, "start_made_by": "relaxation in the learned potential PET-OMat", "start_angstrom": {"symbols": ["Au", "Au", "Au", "Au", "Au", "Au", "Au", "Au", "Au", "Au", "Au", "Au", "Au", "Au", "Au", "Au", "Au", "Au", "Au", "Au", "Au", "Au", "Au", "Au", "Au", "Au", "Au", "Au", "Au", "Au", "Au", "Au", "Au", "Au", "Au", "Au", "Au", "Au", "Au", "Au", "Au", "Au", "Au", "Au", "Au", "Au", "Au", "Au", "Au", "Au", "Au", "Au", "Au", "Au", "Au", "Au", "Au", "Au", "Au", "Au", "Au", "Au", "Au", "Au", "Au", "Au", "In", "Au", "Au", "Au", "Au", "Au", "Au", "Au", "Au", "Au", "Au", "Au", "Au", "Au", "Au", "Au", "Au", "Au", "Au", "Au", "Au", "Au", "Au", "Au", "Au", "Au", "Au", "Au", "Au", "Au"], "cell": [[8.748961, 0.0, 0.0], [0.0, 8.748961, 0.0], [0.0, 0.874896, 22.723757]], "positions": [[0.750118, 8.961952, 17.63114], [2.192516, 2.664606, 18.180388], [0.730892, 5.014678, 18.874453], [2.192516, 7.457707, 19.697346], [0.744008, 1.178414, 20.365626], [2.192516, 3.606407, 20.970099], [0.736341, 6.007934, 21.731799], [2.192516, 8.431662, 22.423226], [0.741196, 1.251974, 0.363878], [2.192516, 3.684994, 1.035135], [0.734478, 6.098152, 1.793332], [2.192516, 8.515597, 2.42832], [0.734547, 2.239467, 3.068652], [2.192516, 4.690937, 3.874671], [0.73292, 7.040165, 4.58242], [2.192516, 0.745045, 5.13639], [2.192516, 6.567238, 16.983873], [0.734333, 2.229557, 15.747685], [2.192516, 4.596763, 15.073432], [0.741734, 7.071673, 14.556472], [2.192516, 0.67625, 13.851676], [0.732398, 3.09339, 13.028358], [2.192516, 5.591081, 12.394148], [0.733822, 8.036406, 11.779986], [2.192516, 1.668898, 10.966424], [0.733495, 4.104234, 10.353751], [2.192516, 6.607513, 9.726097], [0.734219, 9.03107, 8.89637], [2.192516, 2.626416, 8.175991], [0.734381, 5.099251, 7.681837], [2.192516, 7.467761, 7.007729], [0.733987, 3.133354, 5.763071], [3.634914, 8.961952, 17.63114], [5.097837, 2.64469, 18.189946], [3.654141, 5.014678, 18.874453], [5.097946, 7.481632, 19.701786], [3.641025, 1.178414, 20.365626], [5.100677, 3.587578, 20.987531], [3.648692, 6.007934, 21.731799], [5.109871, 8.430958, 22.430078], [3.643837, 1.251974, 0.363878], [5.109103, 3.690995, 1.03856], [3.650554, 6.098152, 1.793332], [5.10952, 8.524867, 2.419295], [3.650485, 2.239467, 3.068652], [5.108554, 4.691221, 3.874782], [3.652113, 7.040165, 4.58242], [5.10903, 0.74405, 5.133971], [5.102012, 6.61184, 16.975076], [3.6507, 2.229557, 15.747685], [5.10592, 4.608281, 15.082528], [3.643298, 7.071673, 14.556472], [5.109364, 0.671687, 13.85827], [3.652635, 3.09339, 13.028358], [5.108247, 5.591488, 12.398503], [3.65121, 8.036406, 11.779986], [5.109779, 1.668825, 10.968019], [3.651537, 4.104234, 10.353751], [5.108922, 6.607595, 9.727785], [3.650814, 9.03107, 8.89637], [5.109042, 2.626505, 8.176253], [3.650652, 5.099251, 7.681837], [5.109036, 7.468808, 7.009298], [3.651046, 3.133354, 5.763071], [6.566997, 8.975253, 17.633686], [8.036157, 2.64469, 18.189946], [6.566997, 5.005484, 18.827501], [8.036048, 7.481632, 19.701786], [6.566997, 1.16775, 20.372191], [8.033316, 3.587578, 20.987531], [6.566997, 5.998606, 21.709654], [8.024123, 8.430958, 22.430078], [6.566997, 1.261416, 0.360257], [8.024891, 3.690995, 1.03856], [6.566997, 6.099831, 1.794854], [8.024474, 8.524867, 2.419295], [6.566997, 2.240901, 3.069052], [8.025439, 4.691221, 3.874782], [6.566997, 7.040612, 4.583084], [8.024964, 0.74405, 5.133971], [8.031981, 6.61184, 16.975076], [6.566997, 2.23847, 15.750831], [8.028073, 4.608281, 15.082528], [6.566997, 7.071064, 14.560283], [8.02463, 0.671687, 13.85827], [6.566997, 3.095433, 13.034011], [8.025746, 5.591488, 12.398503], [6.566997, 8.035293, 11.784576], [8.024215, 1.668825, 10.968019], [6.566997, 4.104502, 10.35672], [8.025072, 6.607595, 9.727785], [6.566997, 9.030133, 8.898345], [8.024952, 2.626505, 8.176253], [6.566997, 5.098956, 7.683575], [8.024958, 7.468808, 7.009298], [6.566997, 3.133725, 5.763039]]}, "relaxed_by_dft_angstrom": {"symbols": ["Au", "Au", "Au", "Au", "Au", "Au", "Au", "Au", "Au", "Au", "Au", "Au", "Au", "Au", "Au", "Au", "Au", "Au", "Au", "Au", "Au", "Au", "Au", "Au", "Au", "Au", "Au", "Au", "Au", "Au", "Au", "Au", "Au", "Au", "Au", "Au", "Au", "Au", "Au", "Au", "Au", "Au", "Au", "Au", "Au", "Au", "Au", "Au", "Au", "Au", "Au", "Au", "Au", "Au", "Au", "Au", "Au", "Au", "Au", "Au", "Au", "Au", "Au", "Au", "Au", "Au", "In", "Au", "Au", "Au", "Au", "Au", "Au", "Au", "Au", "Au", "Au", "Au", "Au", "Au", "Au", "Au", "Au", "Au", "Au", "Au", "Au", "Au", "Au", "Au", "Au", "Au", "Au", "Au", "Au", "Au"], "cell": [[8.748961, 0.0, 0.0], [0.0, 8.748961, 0.0], [0.0, 0.874896, 22.723757]], "positions": [[0.750118, 8.961952, 17.63114], [2.192516, 2.664606, 18.180388], [0.730892, 5.014678, 18.874453], [2.192516, 7.457707, 19.697346], [0.744008, 1.178414, 20.365626], [2.192516, 3.606407, 20.970099], [0.736341, 6.007934, 21.731799], [2.192516, 8.431662, 22.423226], [0.741196, 1.251974, 0.363878], [2.192516, 3.684994, 1.035135], [0.734478, 6.098152, 1.793332], [2.192516, 8.515597, 2.42832], [0.734547, 2.239467, 3.068652], [2.192516, 4.690937, 3.874671], [0.73292, 7.040165, 4.58242], [2.192516, 0.745045, 5.13639], [2.192516, 6.567238, 16.983873], [0.734333, 2.229557, 15.747685], [2.192516, 4.596763, 15.073432], [0.741734, 7.071673, 14.556472], [2.192516, 0.67625, 13.851676], [0.732398, 3.09339, 13.028358], [2.192516, 5.591081, 12.394148], [0.733822, 8.036406, 11.779986], [2.192516, 1.668898, 10.966424], [0.733495, 4.104234, 10.353751], [2.192516, 6.607513, 9.726097], [0.734219, 9.03107, 8.89637], [2.192516, 2.626416, 8.175991], [0.734381, 5.099251, 7.681837], [2.192516, 7.467761, 7.007729], [0.733987, 3.133354, 5.763071], [3.634914, 8.961952, 17.63114], [5.097837, 2.64469, 18.189946], [3.654141, 5.014678, 18.874453], [5.097946, 7.481632, 19.701786], [3.641025, 1.178414, 20.365626], [5.100677, 3.587578, 20.987531], [3.648692, 6.007934, 21.731799], [5.109871, 8.430958, 22.430078], [3.643837, 1.251974, 0.363878], [5.109103, 3.690995, 1.03856], [3.650554, 6.098152, 1.793332], [5.10952, 8.524867, 2.419295], [3.650485, 2.239467, 3.068652], [5.108554, 4.691221, 3.874782], [3.652113, 7.040165, 4.58242], [5.10903, 0.74405, 5.133971], [5.102012, 6.61184, 16.975076], [3.6507, 2.229557, 15.747685], [5.10592, 4.608281, 15.082528], [3.643298, 7.071673, 14.556472], [5.109364, 0.671687, 13.85827], [3.652635, 3.09339, 13.028358], [5.108247, 5.591488, 12.398503], [3.65121, 8.036406, 11.779986], [5.109779, 1.668825, 10.968019], [3.651537, 4.104234, 10.353751], [5.108922, 6.607595, 9.727785], [3.650814, 9.03107, 8.89637], [5.109042, 2.626505, 8.176253], [3.650652, 5.099251, 7.681837], [5.109036, 7.468808, 7.009298], [3.651046, 3.133354, 5.763071], [6.566997, 8.975253, 17.633686], [8.036157, 2.64469, 18.189946], [6.566997, 5.005484, 18.827501], [8.036048, 7.481632, 19.701786], [6.566997, 1.16775, 20.372191], [8.033316, 3.587578, 20.987531], [6.566997, 5.998606, 21.709654], [8.024123, 8.430958, 22.430078], [6.566997, 1.261416, 0.360257], [8.024891, 3.690995, 1.03856], [6.566997, 6.099831, 1.794854], [8.024474, 8.524867, 2.419295], [6.566997, 2.240901, 3.069052], [8.025439, 4.691221, 3.874782], [6.566997, 7.040612, 4.583084], [8.024964, 0.74405, 5.133971], [8.031981, 6.61184, 16.975076], [6.566997, 2.23847, 15.750831], [8.028073, 4.608281, 15.082528], [6.566997, 7.071064, 14.560283], [8.02463, 0.671687, 13.85827], [6.566997, 3.095433, 13.034011], [8.025746, 5.591488, 12.398503], [6.566997, 8.035293, 11.784576], [8.024215, 1.668825, 10.968019], [6.566997, 4.104502, 10.35672], [8.025072, 6.607595, 9.727785], [6.566997, 9.030133, 8.898345], [8.024952, 2.626505, 8.176253], [6.566997, 5.098956, 7.683575], [8.024958, 7.468808, 7.009298], [6.566997, 3.133725, 5.763039]]}}, {"cell": "clean Σ11(113) tilt boundary", "k_mesh": [4, 4, 2], "energy_eV": -1263695.1050534805, "stress_GPa": [[1.6013, 0.0228, -0.0602], [0.0228, 1.009, -0.0839], [-0.0602, -0.0839, 0.1366]], "total_site_moment_bohr_magnetons": 0.0, "start_made_by": "relaxation in the learned potential PET-OMat", "start_angstrom": {"symbols": ["Au", "Au", "Au", "Au", "Au", "Au", "Au", "Au", "Au", "Au", "Au", "Au", "Au", "Au", "Au", "Au", "Au", "Au", "Au", "Au", "Au", "Au", "Au", "Au", "Au", "Au", "Au", "Au", "Au", "Au", "Au", "Au", "Au", "Au", "Au", "Au", "Au", "Au", "Au", "Au", "Au", "Au", "Au", "Au", "Au", "Au", "Au", "Au", "Au", "Au", "Au", "Au", "Au", "Au", "Au", "Au", "Au", "Au", "Au", "Au", "Au", "Au", "Au", "Au", "Au", "Au", "Au", "Au", "Au", "Au", "Au", "Au", "Au", "Au", "Au", "Au", "Au", "Au", "Au", "Au", "Au", "Au", "Au", "Au", "Au", "Au", "Au", "Au", "Au", "Au", "Au", "Au", "Au", "Au", "Au", "Au"], "cell": [[8.748961, 0.0, -0.0], [0.0, 9.672341, 0.0], [-1.45816, 0.322411, 20.203903]], "positions": [[1.474496, 0.889188, 15.903014], [1.472455, 3.501271, 17.052538], [0.012107, 1.27836, 18.371809], [0.009896, 3.880504, 19.562474], [2.925532, 1.340649, 0.649553], [2.923322, 3.942793, 1.840217], [1.462973, 1.719882, 3.159488], [1.460933, 4.331966, 4.309012], [0.013176, 3.117841, 14.535569], [1.46879, 0.89803, 13.159774], [1.469209, 3.515287, 12.022887], [0.009664, 1.307419, 10.686783], [2.925765, 3.913735, 9.525243], [1.46622, 1.705866, 8.18914], [1.466639, 4.323123, 7.052253], [2.922253, 2.103312, 5.676458], [2.932656, 5.725358, 15.903014], [2.930615, 8.337442, 17.052538], [1.470267, 6.114531, 18.371809], [1.468057, 8.716675, 19.562474], [4.383692, 6.17682, 0.649553], [4.381482, 8.778964, 1.840217], [2.921134, 6.556053, 3.159488], [2.919093, 9.168136, 4.309012], [1.471336, 7.954012, 14.535569], [2.92695, 5.734201, 13.159774], [2.927369, 8.351458, 12.022887], [1.467824, 6.143589, 10.686783], [4.383925, 8.749905, 9.525243], [2.92438, 6.542037, 8.18914], [2.924799, 9.159294, 7.052253], [4.380413, 6.939483, 5.676458], [4.390816, 0.889188, 15.903014], [4.388776, 3.501271, 17.052538], [2.928428, 1.27836, 18.371809], [2.926217, 3.880504, 19.562474], [5.841853, 1.340649, 0.649553], [5.839642, 3.942793, 1.840217], [4.379294, 1.719882, 3.159488], [4.377253, 4.331966, 4.309012], [2.929496, 3.117841, 14.535569], [4.38511, 0.89803, 13.159774], [4.385529, 3.515287, 12.022887], [2.925984, 1.307419, 10.686783], [5.842086, 3.913735, 9.525243], [4.382541, 1.705866, 8.18914], [4.382959, 4.323123, 7.052253], [5.838574, 2.103312, 5.676458], [5.848977, 5.725358, 15.903014], [5.846936, 8.337442, 17.052538], [4.386588, 6.114531, 18.371809], [4.384377, 8.716675, 19.562474], [7.300013, 6.17682, 0.649553], [7.297802, 8.778964, 1.840217], [5.837454, 6.556053, 3.159488], [5.835413, 9.168136, 4.309012], [4.387656, 7.954012, 14.535569], [5.84327, 5.734201, 13.159774], [5.843689, 8.351458, 12.022887], [4.384144, 6.143589, 10.686783], [7.300246, 8.749905, 9.525243], [5.840701, 6.542037, 8.18914], [5.84112, 9.159294, 7.052253], [7.296734, 6.939483, 5.676458], [7.307137, 0.889188, 15.903014], [7.305096, 3.501271, 17.052538], [5.844748, 1.27836, 18.371809], [5.842537, 3.880504, 19.562474], [0.009212, 1.340649, 0.649553], [0.007001, 3.942793, 1.840217], [7.295614, 1.719882, 3.159488], [7.293574, 4.331966, 4.309012], [5.845817, 3.117841, 14.535569], [7.301431, 0.89803, 13.159774], [7.30185, 3.515287, 12.022887], [5.842305, 1.307419, 10.686783], [0.009445, 3.913735, 9.525243], [7.298861, 1.705866, 8.18914], [7.29928, 4.323123, 7.052253], [0.005933, 2.103312, 5.676458], [0.016336, 5.725358, 15.903014], [0.014295, 8.337442, 17.052538], [7.302908, 6.114531, 18.371809], [7.300698, 8.716675, 19.562474], [1.467372, 6.17682, 0.649553], [1.465161, 8.778964, 1.840217], [0.004813, 6.556053, 3.159488], [0.002772, 9.168136, 4.309012], [7.303977, 7.954012, 14.535569], [0.010629, 5.734201, 13.159774], [0.011048, 8.351458, 12.022887], [7.300465, 6.143589, 10.686783], [1.467605, 8.749905, 9.525243], [0.00806, 6.542037, 8.18914], [0.008479, 9.159294, 7.052253], [1.464093, 6.939483, 5.676458]]}, "relaxed_by_dft_angstrom": {"symbols": ["Au", "Au", "Au", "Au", "Au", "Au", "Au", "Au", "Au", "Au", "Au", "Au", "Au", "Au", "Au", "Au", "Au", "Au", "Au", "Au", "Au", "Au", "Au", "Au", "Au", "Au", "Au", "Au", "Au", "Au", "Au", "Au", "Au", "Au", "Au", "Au", "Au", "Au", "Au", "Au", "Au", "Au", "Au", "Au", "Au", "Au", "Au", "Au", "Au", "Au", "Au", "Au", "Au", "Au", "Au", "Au", "Au", "Au", "Au", "Au", "Au", "Au", "Au", "Au", "Au", "Au", "Au", "Au", "Au", "Au", "Au", "Au", "Au", "Au", "Au", "Au", "Au", "Au", "Au", "Au", "Au", "Au", "Au", "Au", "Au", "Au", "Au", "Au", "Au", "Au", "Au", "Au", "Au", "Au", "Au", "Au"], "cell": [[8.748961, 0.0, 0.0], [0.0, 9.672341, 0.0], [-1.45816, 0.322411, 20.203903]], "positions": [[1.462733, 0.82337, 15.901835], [1.465332, 3.448402, 17.048125], [0.008065, 1.247848, 18.374719], [0.009498, 3.867455, 19.557189], [2.92593, 1.353698, 0.654838], [2.927363, 3.973306, 1.837307], [1.470097, 1.772751, 3.163901], [1.472696, 4.397784, 4.310191], [0.010022, 3.039723, 14.536268], [1.473554, 0.843399, 13.15572], [1.470501, 3.47619, 12.028495], [0.010741, 1.298794, 10.679949], [2.924688, 3.92236, 9.532078], [1.464928, 1.744964, 8.183531], [1.461875, 4.377754, 7.056307], [2.925407, 2.181431, 5.675758], [2.920893, 5.65954, 15.901835], [2.923492, 8.284573, 17.048125], [1.466226, 6.084018, 18.374719], [1.467659, 8.703626, 19.557189], [4.384091, 6.189869, 0.654838], [4.385524, 8.809476, 1.837307], [2.928257, 6.608922, 3.163901], [2.930856, 9.233954, 4.310191], [1.468182, 7.875893, 14.536268], [2.931714, 5.67957, 13.15572], [2.928662, 8.31236, 12.028495], [1.468901, 6.134964, 10.679949], [4.382848, 8.75853, 9.532078], [2.923088, 6.581134, 8.183531], [2.920035, 9.213925, 7.056307], [4.383567, 7.017601, 5.675758], [4.379053, 0.82337, 15.901835], [4.381652, 3.448402, 17.048125], [2.924386, 1.247848, 18.374719], [2.925819, 3.867455, 19.557189], [5.842251, 1.353698, 0.654838], [5.843684, 3.973306, 1.837307], [4.386417, 1.772751, 3.163901], [4.389017, 4.397784, 4.310191], [2.926343, 3.039723, 14.536268], [4.389874, 0.843399, 13.15572], [4.386822, 3.47619, 12.028495], [2.927061, 1.298794, 10.679949], [5.841008, 3.92236, 9.532078], [4.381248, 1.744964, 8.183531], [4.378195, 4.377754, 7.056307], [5.841727, 2.181431, 5.675758], [5.837213, 5.65954, 15.901835], [5.839812, 8.284573, 17.048125], [4.382546, 6.084018, 18.374719], [4.383979, 8.703626, 19.557189], [7.300411, 6.189869, 0.654838], [7.301844, 8.809476, 1.837307], [5.844578, 6.608922, 3.163901], [5.847177, 9.233954, 4.310191], [4.384503, 7.875893, 14.536268], [5.848035, 5.67957, 13.15572], [5.844982, 8.31236, 12.028495], [4.385221, 6.134964, 10.679949], [7.299168, 8.75853, 9.532078], [5.839408, 6.581134, 8.183531], [5.836355, 9.213925, 7.056307], [7.299887, 7.017601, 5.675758], [7.295373, 0.82337, 15.901835], [7.297973, 3.448402, 17.048125], [5.840706, 1.247848, 18.374719], [5.842139, 3.867455, 19.557189], [0.00961, 1.353698, 0.654838], [0.011043, 3.973306, 1.837307], [7.302738, 1.772751, 3.163901], [7.305337, 4.397784, 4.310191], [5.842663, 3.039723, 14.536268], [7.306195, 0.843399, 13.15572], [7.303142, 3.47619, 12.028495], [5.843382, 1.298794, 10.679949], [0.008368, 3.92236, 9.532078], [7.297568, 1.744964, 8.183531], [7.294516, 4.377754, 7.056307], [0.009086, 2.181431, 5.675758], [0.004572, 5.65954, 15.901835], [0.007172, 8.284573, 17.048125], [7.298866, 6.084018, 18.374719], [7.300299, 8.703626, 19.557189], [1.46777, 6.189869, 0.654838], [1.469203, 8.809476, 1.837307], [0.011937, 6.608922, 3.163901], [0.014536, 9.233954, 4.310191], [7.300823, 7.875893, 14.536268], [0.015394, 5.67957, 13.15572], [0.012341, 8.31236, 12.028495], [7.301542, 6.134964, 10.679949], [1.466528, 8.75853, 9.532078], [0.006767, 6.581134, 8.183531], [0.003715, 9.213925, 7.056307], [1.467247, 7.017601, 5.675758]]}}, {"cell": "Σ11(113) tilt boundary with one In", "site": "in place of one Au, 0.0 Å from site 3, with like sites only 2.92 Å apart, 12 neighbours at 2.92–3.01 Å and the next at 4.14", "energy_from_the_grain_eV": -0.144, "k_mesh": [4, 4, 2], "energy_eV": -1256144.0602372854, "stress_GPa": [[1.4411, 0.0221, -0.0438], [0.0221, 0.7073, -0.0497], [-0.0438, -0.0497, -0.2353]], "total_site_moment_bohr_magnetons": 0.0, "start_made_by": "relaxation in the learned potential PET-OMat", "start_angstrom": {"symbols": ["Au", "Au", "Au", "Au", "Au", "Au", "Au", "Au", "Au", "Au", "Au", "Au", "Au", "Au", "Au", "Au", "Au", "Au", "Au", "Au", "Au", "Au", "Au", "Au", "Au", "Au", "Au", "Au", "Au", "Au", "Au", "In", "Au", "Au", "Au", "Au", "Au", "Au", "Au", "Au", "Au", "Au", "Au", "Au", "Au", "Au", "Au", "Au", "Au", "Au", "Au", "Au", "Au", "Au", "Au", "Au", "Au", "Au", "Au", "Au", "Au", "Au", "Au", "Au", "Au", "Au", "Au", "Au", "Au", "Au", "Au", "Au", "Au", "Au", "Au", "Au", "Au", "Au", "Au", "Au", "Au", "Au", "Au", "Au", "Au", "Au", "Au", "Au", "Au", "Au", "Au", "Au", "Au", "Au", "Au", "Au"], "cell": [[8.748961, 0.0, 0.0], [0.0, 9.672341, 0.0], [-1.45816, 0.322411, 20.203903]], "positions": [[1.46615, 0.809752, 15.906162], [1.463737, 3.434385, 17.05208], [0.009236, 1.241527, 18.376386], [0.007921, 3.864265, 19.556055], [2.921404, 1.355387, 0.653464], [2.923333, 3.976303, 1.833532], [1.461468, 1.802621, 3.16036], [1.46586, 4.420515, 4.3133], [0.009014, 3.028412, 14.544284], [1.473038, 0.836868, 13.161963], [1.474174, 3.471482, 12.040775], [0.016117, 1.303505, 10.688254], [2.926901, 3.923345, 9.545352], [1.468688, 1.773306, 8.196121], [1.458451, 4.399342, 7.061575], [2.92569, 2.20054, 5.68114], [2.916352, 5.646967, 15.907693], [2.925154, 8.272454, 17.051606], [1.467764, 6.076747, 18.377756], [1.469725, 8.70245, 19.55893], [4.383226, 6.184978, 0.64721], [4.381794, 8.815876, 1.834536], [2.919557, 6.621598, 3.144816], [2.912288, 9.262265, 4.31029], [1.468517, 7.866899, 14.542988], [2.936721, 5.67227, 13.165303], [2.931726, 8.307787, 12.037114], [1.469219, 6.136703, 10.70321], [4.389817, 8.759578, 9.547068], [2.919522, 6.590941, 8.208966], [2.921682, 9.240258, 7.068578], [4.385471, 7.016853, 5.678931], [4.381707, 0.809386, 15.906443], [4.379459, 3.434934, 17.049275], [2.92531, 1.238655, 18.376225], [2.924941, 3.859817, 19.555765], [5.840308, 1.355507, 0.653432], [5.844841, 3.976972, 1.833268], [4.381078, 1.779796, 3.157145], [4.386846, 4.401792, 4.30536], [2.925113, 3.028012, 14.543126], [4.390338, 0.835512, 13.161897], [4.390515, 3.467461, 12.039431], [2.931175, 1.297797, 10.690156], [5.849066, 3.923914, 9.545016], [4.388554, 1.748155, 8.201462], [4.381707, 4.378051, 7.071011], [5.839596, 2.200322, 5.681186], [5.831435, 5.646475, 15.904911], [5.841522, 8.27343, 17.05201], [4.381722, 6.077342, 18.374093], [4.384326, 8.701685, 19.559275], [7.303711, 6.195032, 0.641044], [7.301888, 8.822291, 1.836242], [5.851011, 6.622613, 3.144103], [5.847637, 9.262513, 4.310481], [4.385763, 7.866726, 14.542967], [5.850917, 5.672536, 13.163111], [5.846669, 8.307109, 12.036984], [4.388382, 6.12615, 10.695272], [7.309551, 8.767681, 9.544177], [5.850827, 6.591519, 8.210026], [5.856835, 9.240277, 7.06888], [7.307633, 7.052688, 5.68003], [7.297931, 0.810257, 15.906065], [7.295198, 3.435591, 17.05168], [5.84195, 1.240639, 18.376438], [5.840273, 3.864514, 19.554041], [0.006293, 1.361176, 0.65548], [0.008334, 3.991873, 1.832016], [7.300928, 1.801971, 3.161562], [7.307851, 4.421081, 4.313449], [5.84144, 3.028676, 14.542442], [7.306428, 0.83613, 13.162446], [7.306468, 3.47165, 12.040163], [5.850902, 1.297658, 10.689651], [0.013353, 3.938172, 9.547599], [7.309261, 1.774433, 8.19537], [7.302623, 4.400848, 7.061267], [0.008863, 2.205291, 5.680093], [0.003003, 5.64725, 15.913652], [0.008891, 8.275274, 17.053092], [7.297635, 6.078499, 18.368586], [7.301095, 8.706102, 19.557268], [1.463385, 6.194797, 0.641241], [1.462556, 8.821635, 1.836051], [0.011022, 6.629927, 3.159019], [0.005663, 9.265949, 4.3109], [7.301432, 7.865071, 14.542613], [0.018931, 5.6714, 13.174517], [0.015607, 8.309147, 12.039136], [7.310264, 6.138279, 10.702031], [1.46997, 8.766799, 9.544645], [0.011238, 6.60031, 8.197435], [0.014657, 9.245122, 7.066877], [1.462745, 7.051762, 5.679627]]}, "relaxed_by_dft_angstrom": {"symbols": ["Au", "Au", "Au", "Au", "Au", "Au", "Au", "Au", "Au", "Au", "Au", "Au", "Au", "Au", "Au", "Au", "Au", "Au", "Au", "Au", "Au", "Au", "Au", "Au", "Au", "Au", "Au", "Au", "Au", "Au", "Au", "In", "Au", "Au", "Au", "Au", "Au", "Au", "Au", "Au", "Au", "Au", "Au", "Au", "Au", "Au", "Au", "Au", "Au", "Au", "Au", "Au", "Au", "Au", "Au", "Au", "Au", "Au", "Au", "Au", "Au", "Au", "Au", "Au", "Au", "Au", "Au", "Au", "Au", "Au", "Au", "Au", "Au", "Au", "Au", "Au", "Au", "Au", "Au", "Au", "Au", "Au", "Au", "Au", "Au", "Au", "Au", "Au", "Au", "Au", "Au", "Au", "Au", "Au", "Au", "Au"], "cell": [[8.748961, 0.0, 0.0], [0.0, 9.672341, 0.0], [-1.45816, 0.322411, 20.203903]], "positions": [[1.46615, 0.809752, 15.906162], [1.463737, 3.434385, 17.05208], [0.009236, 1.241527, 18.376386], [0.007921, 3.864265, 19.556055], [2.921404, 1.355387, 0.653464], [2.923333, 3.976303, 1.833532], [1.461468, 1.802621, 3.16036], [1.46586, 4.420515, 4.3133], [0.009014, 3.028412, 14.544284], [1.473038, 0.836868, 13.161963], [1.474174, 3.471482, 12.040775], [0.016117, 1.303505, 10.688254], [2.926901, 3.923345, 9.545352], [1.468688, 1.773306, 8.196121], [1.458451, 4.399342, 7.061575], [2.92569, 2.20054, 5.68114], [2.916352, 5.646967, 15.907693], [2.925154, 8.272454, 17.051606], [1.467764, 6.076747, 18.377756], [1.469725, 8.70245, 19.55893], [4.383226, 6.184978, 0.64721], [4.381794, 8.815876, 1.834536], [2.919557, 6.621598, 3.144816], [2.912288, 9.262265, 4.31029], [1.468517, 7.866899, 14.542988], [2.936721, 5.67227, 13.165303], [2.931726, 8.307787, 12.037114], [1.469219, 6.136703, 10.70321], [4.389817, 8.759578, 9.547068], [2.919522, 6.590941, 8.208966], [2.921682, 9.240258, 7.068578], [4.385471, 7.016853, 5.678931], [4.381707, 0.809386, 15.906443], [4.379459, 3.434934, 17.049275], [2.92531, 1.238655, 18.376225], [2.924941, 3.859817, 19.555765], [5.840308, 1.355507, 0.653432], [5.844841, 3.976972, 1.833268], [4.381078, 1.779796, 3.157145], [4.386846, 4.401792, 4.30536], [2.925113, 3.028012, 14.543126], [4.390338, 0.835512, 13.161897], [4.390515, 3.467461, 12.039431], [2.931175, 1.297797, 10.690156], [5.849066, 3.923914, 9.545016], [4.388554, 1.748155, 8.201462], [4.381707, 4.378051, 7.071011], [5.839596, 2.200322, 5.681186], [5.831435, 5.646475, 15.904911], [5.841522, 8.27343, 17.05201], [4.381722, 6.077342, 18.374093], [4.384326, 8.701685, 19.559275], [7.303711, 6.195032, 0.641044], [7.301888, 8.822291, 1.836242], [5.851011, 6.622613, 3.144103], [5.847637, 9.262513, 4.310481], [4.385763, 7.866726, 14.542967], [5.850917, 5.672536, 13.163111], [5.846669, 8.307109, 12.036984], [4.388382, 6.12615, 10.695272], [7.309551, 8.767681, 9.544177], [5.850827, 6.591519, 8.210026], [5.856835, 9.240277, 7.06888], [7.307633, 7.052688, 5.68003], [7.297931, 0.810257, 15.906065], [7.295198, 3.435591, 17.05168], [5.84195, 1.240639, 18.376438], [5.840273, 3.864514, 19.554041], [0.006293, 1.361176, 0.65548], [0.008334, 3.991873, 1.832016], [7.300928, 1.801971, 3.161562], [7.307851, 4.421081, 4.313449], [5.84144, 3.028676, 14.542442], [7.306428, 0.83613, 13.162446], [7.306468, 3.47165, 12.040163], [5.850902, 1.297658, 10.689651], [0.013353, 3.938172, 9.547599], [7.309261, 1.774433, 8.19537], [7.302623, 4.400848, 7.061267], [0.008863, 2.205291, 5.680093], [0.003003, 5.64725, 15.913652], [0.008891, 8.275274, 17.053092], [7.297635, 6.078499, 18.368586], [7.301095, 8.706102, 19.557268], [1.463385, 6.194797, 0.641241], [1.462556, 8.821635, 1.836051], [0.011022, 6.629927, 3.159019], [0.005663, 9.265949, 4.3109], [7.301432, 7.865071, 14.542613], [0.018931, 5.6714, 13.174517], [0.015607, 8.309147, 12.039136], [7.310264, 6.138279, 10.702031], [1.46997, 8.766799, 9.544645], [0.011238, 6.60031, 8.197435], [0.014657, 9.245122, 7.066877], [1.462745, 7.051762, 5.679627]]}}, {"cell": "Σ11(113) tilt boundary with one In", "site": "in place of one Au, 0.0 Å from site 1, with like sites only 2.75 Å apart, 11 neighbours at 2.72–3.00 Å and the next at 3.99", "energy_from_the_grain_eV": -0.119, "k_mesh": [4, 4, 2], "energy_eV": -1256144.0363281015, "stress_GPa": [[1.4446, 0.0248, -0.0387], [0.0248, 0.7032, -0.0652], [-0.0387, -0.0652, -0.1975]], "total_site_moment_bohr_magnetons": 0.0, "start_made_by": "relaxation in the learned potential PET-OMat", "start_angstrom": {"symbols": ["Au", "Au", "Au", "Au", "Au", "Au", "Au", "Au", "Au", "Au", "Au", "Au", "Au", "Au", "Au", "Au", "Au", "Au", "Au", "Au", "Au", "Au", "Au", "Au", "Au", "Au", "Au", "Au", "Au", "Au", "Au", "Au", "Au", "Au", "Au", "Au", "Au", "Au", "Au", "Au", "Au", "Au", "Au", "Au", "Au", "Au", "In", "Au", "Au", "Au", "Au", "Au", "Au", "Au", "Au", "Au", "Au", "Au", "Au", "Au", "Au", "Au", "Au", "Au", "Au", "Au", "Au", "Au", "Au", "Au", "Au", "Au", "Au", "Au", "Au", "Au", "Au", "Au", "Au", "Au", "Au", "Au", "Au", "Au", "Au", "Au", "Au", "Au", "Au", "Au", "Au", "Au", "Au", "Au", "Au", "Au"], "cell": [[8.748961, 0.0, 0.0], [0.0, 9.672341, 0.0], [-1.45816, 0.322411, 20.203903]], "positions": [[1.466484, 0.810826, 15.910685], [1.465147, 3.438014, 17.056936], [0.00958, 1.242204, 18.378961], [0.006488, 3.866512, 19.557942], [2.922645, 1.355301, 0.650476], [2.921301, 3.977637, 1.834515], [1.465365, 1.789032, 3.156348], [1.467644, 4.412994, 4.316611], [0.009576, 3.028721, 14.556926], [1.472703, 0.834481, 13.167404], [1.473278, 3.472196, 12.054596], [0.014535, 1.31067, 10.699882], [2.922273, 3.925615, 9.543721], [1.463732, 1.75312, 8.19727], [1.454101, 4.393142, 7.069033], [2.915081, 2.181551, 5.670608], [2.917023, 5.647441, 15.907087], [2.925532, 8.271939, 17.052053], [1.466229, 6.077118, 18.378021], [1.469286, 8.699732, 19.557221], [4.382501, 6.18943, 0.654871], [4.382665, 8.814027, 1.833459], [2.923759, 6.618616, 3.156273], [2.919567, 9.248879, 4.302467], [1.469063, 7.866168, 14.544096], [2.936306, 5.674789, 13.162546], [2.931442, 8.309175, 12.035326], [1.472915, 6.141433, 10.693823], [4.38868, 8.760159, 9.538602], [2.915892, 6.612441, 8.189553], [2.927867, 9.241024, 7.058315], [4.384301, 7.073014, 5.660498], [4.38202, 0.810238, 15.911136], [4.379644, 3.437272, 17.052792], [2.925582, 1.240537, 18.378056], [2.925243, 3.86495, 19.560353], [5.841026, 1.35541, 0.650752], [5.845592, 3.978561, 1.834956], [4.382539, 1.778935, 3.149176], [4.385403, 4.407805, 4.305171], [2.926643, 3.029534, 14.54539], [4.389808, 0.83419, 13.167783], [4.389887, 3.468157, 12.0376], [2.932984, 1.296207, 10.695373], [5.854527, 3.926205, 9.543908], [4.387012, 1.763235, 8.195234], [4.385238, 4.419575, 7.044861], [5.850268, 2.181748, 5.670228], [5.833616, 5.647442, 15.907416], [5.84142, 8.271925, 17.053835], [4.381714, 6.077403, 18.377007], [4.384935, 8.69938, 19.558202], [7.299669, 6.193826, 0.65508], [7.300898, 8.816633, 1.835413], [5.845751, 6.620016, 3.156113], [5.847063, 9.250759, 4.300902], [4.385856, 7.865877, 14.542983], [5.85065, 5.675335, 13.162175], [5.846649, 8.308673, 12.035526], [4.389191, 6.132952, 10.690241], [7.309039, 8.777344, 9.542846], [5.856462, 6.612705, 8.190231], [5.844181, 9.240645, 7.057043], [7.306546, 7.042866, 5.674508], [7.297049, 0.810513, 15.911871], [7.293748, 3.437949, 17.053727], [5.842352, 1.24124, 18.379943], [5.841868, 3.867006, 19.557349], [0.007715, 1.359139, 0.655309], [0.008513, 3.986154, 1.839333], [7.301346, 1.789374, 3.156162], [7.303161, 4.413282, 4.316803], [5.838653, 3.03031, 14.544118], [7.306003, 0.834391, 13.168668], [7.306358, 3.472764, 12.054803], [5.84693, 1.29607, 10.695008], [0.013696, 3.932559, 9.560189], [7.310325, 1.753918, 8.195748], [7.313829, 4.394516, 7.068956], [0.009048, 2.197423, 5.676574], [0.000255, 5.648207, 15.909643], [0.008663, 8.273596, 17.053458], [7.298552, 6.079241, 18.37947], [7.301566, 8.703089, 19.559059], [1.466533, 6.193736, 0.655137], [1.46627, 8.816091, 1.835802], [0.0102, 6.623312, 3.165913], [0.008166, 9.256658, 4.308967], [7.300985, 7.866095, 14.544254], [0.018781, 5.676517, 13.16638], [0.015109, 8.309802, 12.037574], [7.307218, 6.142931, 10.693028], [1.467585, 8.7768, 9.543728], [0.012495, 6.605692, 8.199453], [0.011816, 9.231427, 7.057052], [1.461485, 7.042056, 5.674151]]}, "relaxed_by_dft_angstrom": {"symbols": ["Au", "Au", "Au", "Au", "Au", "Au", "Au", "Au", "Au", "Au", "Au", "Au", "Au", "Au", "Au", "Au", "Au", "Au", "Au", "Au", "Au", "Au", "Au", "Au", "Au", "Au", "Au", "Au", "Au", "Au", "Au", "Au", "Au", "Au", "Au", "Au", "Au", "Au", "Au", "Au", "Au", "Au", "Au", "Au", "Au", "Au", "In", "Au", "Au", "Au", "Au", "Au", "Au", "Au", "Au", "Au", "Au", "Au", "Au", "Au", "Au", "Au", "Au", "Au", "Au", "Au", "Au", "Au", "Au", "Au", "Au", "Au", "Au", "Au", "Au", "Au", "Au", "Au", "Au", "Au", "Au", "Au", "Au", "Au", "Au", "Au", "Au", "Au", "Au", "Au", "Au", "Au", "Au", "Au", "Au", "Au"], "cell": [[8.748961, 0.0, 0.0], [0.0, 9.672341, 0.0], [-1.45816, 0.322411, 20.203903]], "positions": [[1.464752, 0.808926, 15.910465], [1.465677, 3.435789, 17.056874], [0.006694, 1.239248, 18.378804], [0.006141, 3.867402, 19.558634], [2.922099, 1.355267, 0.650028], [2.923265, 3.977936, 1.838884], [1.467607, 1.789591, 3.157038], [1.471281, 4.416154, 4.315036], [0.011365, 3.030477, 14.551959], [1.47473, 0.839844, 13.166736], [1.474646, 3.476439, 12.045815], [0.014112, 1.313765, 10.69809], [2.924413, 3.934185, 9.532179], [1.464953, 1.753642, 8.196077], [1.45508, 4.391955, 7.065039], [2.916841, 2.174548, 5.67307], [2.920065, 5.644508, 15.909188], [2.924216, 8.270375, 17.052897], [1.464304, 6.076628, 18.37692], [1.466596, 8.698352, 19.561406], [4.383382, 6.187602, 0.654005], [4.3839, 8.813763, 1.835989], [2.92621, 6.6213, 3.156829], [2.925349, 9.250243, 4.306438], [1.470078, 7.865468, 14.540538], [2.935145, 5.675968, 13.163873], [2.930425, 8.315252, 12.036591], [1.473306, 6.146534, 10.692644], [4.386532, 8.76498, 9.541967], [2.922646, 6.599903, 8.184936], [2.926841, 9.230357, 7.062789], [4.385403, 7.051442, 5.663332], [4.380254, 0.809256, 15.911164], [4.38047, 3.435679, 17.057604], [2.922739, 1.239056, 18.378315], [2.923214, 3.864286, 19.563991], [5.842201, 1.355391, 0.649918], [5.84472, 3.977496, 1.840202], [4.384487, 1.779243, 3.149893], [4.386875, 4.407192, 4.314686], [2.92895, 3.032289, 14.544161], [4.391752, 0.837647, 13.166979], [4.389987, 3.473627, 12.033325], [2.930743, 1.30667, 10.694054], [5.848444, 3.933596, 9.534589], [4.385604, 1.764203, 8.191701], [4.384125, 4.406363, 7.039042], [5.853709, 2.173989, 5.674194], [5.836876, 5.644352, 15.909142], [5.839304, 8.270793, 17.053788], [4.381361, 6.07628, 18.377627], [4.381512, 8.699519, 19.561506], [7.298898, 6.193442, 0.655594], [7.301142, 8.818278, 1.837613], [5.845163, 6.620768, 3.158403], [5.8458, 9.250357, 4.306965], [4.387189, 7.865295, 14.541291], [5.852203, 5.675199, 13.163604], [5.848442, 8.315314, 12.036364], [4.388289, 6.141112, 10.698465], [7.304236, 8.778334, 9.544408], [5.847811, 6.600863, 8.186886], [5.841885, 9.230162, 7.063425], [7.308627, 7.046363, 5.673307], [7.295109, 0.808128, 15.910953], [7.296399, 3.434432, 17.055866], [5.839684, 1.239678, 18.379015], [5.841153, 3.867479, 19.560406], [0.007707, 1.35941, 0.652906], [0.010207, 3.984888, 1.83823], [7.301153, 1.789431, 3.157376], [7.306161, 4.415658, 4.316375], [5.842183, 3.031221, 14.545126], [7.308932, 0.840021, 13.16708], [7.30486, 3.476148, 12.046667], [5.845328, 1.30538, 10.69456], [0.012018, 3.936073, 9.55557], [7.305963, 1.753467, 8.197546], [7.308816, 4.392385, 7.066925], [0.010508, 2.191348, 5.677135], [0.002122, 5.645345, 15.908305], [0.008202, 8.27186, 17.052268], [7.297618, 6.078827, 18.378506], [7.298439, 8.700831, 19.561019], [1.466723, 6.193962, 0.655629], [1.466237, 8.818796, 1.837274], [0.010808, 6.625672, 3.163676], [0.011272, 9.260592, 4.309851], [7.302469, 7.865528, 14.541467], [0.019794, 5.676167, 13.162303], [0.014682, 8.315034, 12.036229], [7.303577, 6.145546, 10.693466], [1.470177, 8.778707, 9.543529], [0.01085, 6.607133, 8.199456], [0.009629, 9.229461, 7.062025], [1.46244, 7.046733, 5.672031]]}}, {"cell": "Σ11(113) tilt boundary with one In", "site": "in place of one Au, 0.0 Å from site 4, with like sites only 2.86 Å apart, 12 neighbours at 2.87–2.99 Å and the next at 4.05", "energy_from_the_grain_eV": -0.004, "k_mesh": [4, 4, 2], "energy_eV": -1256143.9209822095, "stress_GPa": [[1.4346, 0.0246, -0.0386], [0.0246, 0.7056, -0.074], [-0.0386, -0.074, -0.2159]], "total_site_moment_bohr_magnetons": 0.0, "start_made_by": "relaxation in the learned potential PET-OMat", "start_angstrom": {"symbols": ["Au", "Au", "Au", "Au", "Au", "Au", "Au", "Au", "Au", "Au", "Au", "Au", "In", "Au", "Au", "Au", "Au", "Au", "Au", "Au", "Au", "Au", "Au", "Au", "Au", "Au", "Au", "Au", "Au", "Au", "Au", "Au", "Au", "Au", "Au", "Au", "Au", "Au", "Au", "Au", "Au", "Au", "Au", "Au", "Au", "Au", "Au", "Au", "Au", "Au", "Au", "Au", "Au", "Au", "Au", "Au", "Au", "Au", "Au", "Au", "Au", "Au", "Au", "Au", "Au", "Au", "Au", "Au", "Au", "Au", "Au", "Au", "Au", "Au", "Au", "Au", "Au", "Au", "Au", "Au", "Au", "Au", "Au", "Au", "Au", "Au", "Au", "Au", "Au", "Au", "Au", "Au", "Au", "Au", "Au", "Au"], "cell": [[8.748961, 0.0, 0.0], [0.0, 9.672341, 0.0], [-1.45816, 0.322411, 20.203903]], "positions": [[1.464959, 0.812397, 15.915114], [1.463768, 3.440104, 17.059573], [0.009231, 1.242866, 18.383823], [0.008233, 3.867395, 19.56351], [2.923254, 1.357502, 0.655841], [2.926459, 3.982118, 1.831352], [1.465546, 1.78472, 3.159195], [1.473096, 4.412973, 4.297331], [0.005102, 3.032123, 14.560702], [1.473359, 0.831814, 13.171312], [1.46591, 3.469976, 12.055715], [0.009908, 1.297359, 10.692778], [2.928806, 3.929314, 9.532519], [1.463, 1.75034, 8.175648], [1.450491, 4.400714, 7.044498], [2.924963, 2.207109, 5.661197], [2.916722, 5.651213, 15.911215], [2.925478, 8.275288, 17.055634], [1.46661, 6.07968, 18.380956], [1.469087, 8.703038, 19.560013], [4.38431, 6.194498, 0.656204], [4.382605, 8.81719, 1.836177], [2.927647, 6.624671, 3.157192], [2.922087, 9.249707, 4.304676], [1.467951, 7.868165, 14.546314], [2.935449, 5.672354, 13.169682], [2.930768, 8.305451, 12.039667], [1.468139, 6.151934, 10.689325], [4.389278, 8.773478, 9.532313], [2.927747, 6.611772, 8.170928], [2.930402, 9.243137, 7.046399], [4.385044, 7.040058, 5.669148], [4.38265, 0.812299, 15.915604], [4.378543, 3.439822, 17.058266], [2.925538, 1.242863, 18.382297], [2.925808, 3.867022, 19.561511], [5.839998, 1.357757, 0.658991], [5.844533, 3.981253, 1.839095], [4.382006, 1.784867, 3.158497], [4.385037, 4.413455, 4.298644], [2.924559, 3.024955, 14.554416], [4.388947, 0.832442, 13.171407], [4.397268, 3.470575, 12.05472], [2.931778, 1.297396, 10.692522], [5.850009, 3.931025, 9.541849], [4.396615, 1.751243, 8.175975], [4.400122, 4.401464, 7.045478], [5.841018, 2.187762, 5.671064], [5.832992, 5.648779, 15.912039], [5.840908, 8.273151, 17.057786], [4.381956, 6.080685, 18.380853], [4.385472, 8.703045, 19.56209], [7.299621, 6.194477, 0.659085], [7.298816, 8.815994, 1.839867], [5.844603, 6.619829, 3.164074], [5.838202, 9.245199, 4.306736], [4.386248, 7.869264, 14.546389], [5.852451, 5.681758, 13.168264], [5.851975, 8.320218, 12.040935], [4.39471, 6.152843, 10.688141], [7.305454, 8.766608, 9.535095], [5.85143, 6.603542, 8.185549], [5.852541, 9.221322, 7.049675], [7.301271, 7.016563, 5.671628], [7.297869, 0.808769, 15.917517], [7.295345, 3.438269, 17.066623], [5.841652, 1.242298, 18.384769], [5.839398, 3.867661, 19.563077], [0.005873, 1.358107, 0.660039], [0.006682, 3.981618, 1.838623], [7.298283, 1.782172, 3.166422], [7.303175, 4.404602, 4.314113], [5.844462, 3.032644, 14.559613], [7.30566, 0.850373, 13.175461], [7.305898, 3.480418, 12.045307], [5.853661, 1.298496, 10.692831], [0.009967, 3.929532, 9.541312], [7.304492, 1.752977, 8.185713], [7.298961, 4.387103, 7.060221], [0.008494, 2.18834, 5.671852], [0.000217, 5.64913, 15.912722], [0.009368, 8.273748, 17.057246], [7.298018, 6.079972, 18.381508], [7.300801, 8.702955, 19.56265], [1.466473, 6.194979, 0.655777], [1.465876, 8.81726, 1.836862], [0.010673, 6.619926, 3.164198], [0.005951, 9.244735, 4.307804], [7.301226, 7.869012, 14.547867], [0.017371, 5.68115, 13.169345], [0.00998, 8.319587, 12.040914], [7.306547, 6.146457, 10.693665], [1.473541, 8.772037, 9.532591], [0.005508, 6.602148, 8.185364], [0.007985, 9.220226, 7.050677], [1.468387, 7.038974, 5.668865]]}, "relaxed_by_dft_angstrom": {"symbols": ["Au", "Au", "Au", "Au", "Au", "Au", "Au", "Au", "Au", "Au", "Au", "Au", "In", "Au", "Au", "Au", "Au", "Au", "Au", "Au", "Au", "Au", "Au", "Au", "Au", "Au", "Au", "Au", "Au", "Au", "Au", "Au", "Au", "Au", "Au", "Au", "Au", "Au", "Au", "Au", "Au", "Au", "Au", "Au", "Au", "Au", "Au", "Au", "Au", "Au", "Au", "Au", "Au", "Au", "Au", "Au", "Au", "Au", "Au", "Au", "Au", "Au", "Au", "Au", "Au", "Au", "Au", "Au", "Au", "Au", "Au", "Au", "Au", "Au", "Au", "Au", "Au", "Au", "Au", "Au", "Au", "Au", "Au", "Au", "Au", "Au", "Au", "Au", "Au", "Au", "Au", "Au", "Au", "Au", "Au", "Au"], "cell": [[8.748961, 0.0, 0.0], [0.0, 9.672341, 0.0], [-1.45816, 0.322411, 20.203903]], "positions": [[1.46153, 0.811304, 15.913705], [1.464255, 3.437844, 17.059066], [0.005722, 1.240836, 18.38219], [0.007027, 3.865216, 19.565212], [2.923409, 1.356023, 0.656274], [2.926721, 3.981452, 1.836438], [1.466766, 1.788907, 3.160775], [1.475739, 4.417771, 4.304851], [0.0083, 3.03679, 14.555255], [1.475925, 0.843319, 13.167519], [1.470403, 3.479711, 12.045202], [0.009791, 1.30198, 10.691187], [2.928466, 3.930641, 9.518811], [1.46367, 1.744481, 8.177512], [1.4496, 4.390805, 7.052404], [2.927856, 2.201398, 5.66543], [2.920278, 5.648699, 15.914399], [2.924418, 8.274113, 17.055376], [1.464509, 6.077271, 18.380276], [1.465487, 8.701125, 19.561969], [4.383761, 6.194736, 0.655342], [4.383679, 8.818307, 1.839642], [2.92796, 6.626776, 3.159254], [2.92681, 9.252582, 4.308838], [1.470375, 7.874434, 14.543588], [2.935454, 5.681187, 13.174223], [2.930931, 8.316069, 12.035938], [1.472386, 6.145892, 10.68904], [4.386029, 8.768643, 9.537424], [2.926425, 6.60049, 8.176088], [2.927353, 9.228181, 7.052856], [4.386167, 7.030411, 5.673001], [4.381525, 0.811475, 15.913089], [4.38065, 3.438307, 17.058806], [2.922896, 1.241326, 18.38137], [2.924082, 3.86544, 19.563399], [5.840664, 1.357232, 0.657643], [5.842854, 3.982005, 1.840315], [4.384933, 1.788085, 3.159879], [4.386611, 4.417606, 4.3055], [2.927208, 3.02649, 14.551024], [4.391004, 0.842509, 13.166855], [4.392506, 3.479785, 12.045492], [2.930421, 1.312375, 10.688122], [5.847299, 3.930967, 9.540817], [4.392851, 1.743874, 8.179178], [4.397114, 4.390291, 7.053771], [5.844771, 2.186212, 5.673304], [5.836539, 5.648224, 15.909655], [5.839904, 8.271132, 17.056485], [4.382097, 6.077627, 18.380731], [4.382387, 8.702206, 19.563004], [7.299415, 6.193856, 0.657916], [7.299358, 8.816753, 1.841675], [5.844611, 6.622199, 3.162857], [5.841439, 9.248631, 4.31116], [4.387125, 7.874199, 14.542853], [5.852237, 5.685431, 13.165751], [5.850764, 8.325399, 12.038351], [4.387978, 6.146103, 10.690414], [7.303334, 8.767869, 9.536326], [5.848761, 6.594965, 8.188857], [5.848426, 9.212207, 7.055556], [7.301822, 7.018607, 5.670261], [7.295536, 0.81049, 15.915222], [7.296405, 3.43902, 17.06472], [5.839037, 1.2413, 18.381835], [5.838799, 3.865484, 19.565824], [0.006378, 1.356683, 0.658742], [0.009005, 3.981561, 1.839735], [7.299954, 1.783934, 3.163297], [7.30651, 4.408576, 4.310278], [5.845805, 3.035959, 14.55441], [7.308081, 0.855515, 13.171253], [7.30681, 3.484564, 12.041452], [5.851243, 1.301539, 10.691832], [0.009869, 3.930573, 9.537926], [7.302647, 1.746005, 8.184314], [7.297357, 4.381991, 7.058327], [0.009997, 2.187102, 5.672479], [0.00244, 5.648456, 15.910582], [0.007795, 8.271268, 17.056011], [7.296976, 6.077485, 18.381052], [7.297993, 8.701548, 19.563455], [1.466419, 6.193985, 0.655717], [1.466846, 8.818535, 1.839962], [0.011687, 6.622791, 3.162437], [0.011228, 9.248979, 4.310949], [7.302964, 7.874248, 14.543916], [0.019506, 5.68657, 13.166181], [0.012253, 8.326065, 12.038185], [7.305157, 6.14945, 10.694365], [1.47144, 8.769141, 9.536531], [0.004148, 6.595308, 8.187757], [0.006227, 9.21303, 7.055095], [1.468981, 7.031677, 5.672704]]}}, {"cell": "clean Σ5(100) twist boundary", "k_mesh": [4, 4, 2], "energy_eV": -1316346.947718376, "stress_GPa": [[1.8846, -0.038, -0.0541], [-0.038, 1.7833, 0.018], [-0.0541, 0.018, 0.1908]], "total_site_moment_bohr_magnetons": 0.0, "start_made_by": "relaxation in the learned potential PET-OMat", "start_angstrom": {"symbols": ["Au", "Au", "Au", "Au", "Au", "Au", "Au", "Au", "Au", "Au", "Au", "Au", "Au", "Au", "Au", "Au", "Au", "Au", "Au", "Au", "Au", "Au", "Au", "Au", "Au", "Au", "Au", "Au", "Au", "Au", "Au", "Au", "Au", "Au", "Au", "Au", "Au", "Au", "Au", "Au", "Au", "Au", "Au", "Au", "Au", "Au", "Au", "Au", "Au", "Au", "Au", "Au", "Au", "Au", "Au", "Au", "Au", "Au", "Au", "Au", "Au", "Au", "Au", "Au", "Au", "Au", "Au", "Au", "Au", "Au", "Au", "Au", "Au", "Au", "Au", "Au", "Au", "Au", "Au", "Au", "Au", "Au", "Au", "Au", "Au", "Au", "Au", "Au", "Au", "Au", "Au", "Au", "Au", "Au", "Au", "Au", "Au", "Au", "Au", "Au"], "cell": [[8.748961, -2.91632, 0.0], [2.91632, 8.748961, 0.0], [1.749792, -0.583264, 21.268301]], "positions": [[10.52832, 2.248546, 17.20622], [4.685574, 2.324675, 16.860195], [4.673985, 5.31329, 17.206249], [7.675675, 2.337467, 17.205697], [10.43812, -0.601266, 17.205359], [11.928068, 3.802462, 19.191777], [6.127068, 3.735578, 19.197805], [9.05504, 0.870618, 19.289798], [3.24663, 0.924336, 19.188972], [3.276237, 3.7679, 19.193999], [0.018773, 0.001207, 0.010574], [10.527249, -0.582976, 21.277035], [10.520151, 2.338549, 21.267928], [2.93247, 2.913242, 0.02152], [2.925372, 5.834768, 0.012413], [1.524553, 1.449329, 2.097671], [10.176384, 1.483891, 2.09545], [10.205991, 4.327455, 2.100476], [4.397581, 4.381173, 1.99965], [7.325553, 1.516214, 2.091643], [2.9243, 3.003246, 4.083229], [3.014501, 5.853057, 4.08409], [5.776946, 2.914324, 4.083752], [8.778636, -0.061499, 4.0832], [8.767047, 2.927117, 4.429254], [2.695462, 1.97962, 14.71824], [10.855504, 3.252784, 14.71735], [4.333188, 4.31359, 14.71738], [6.668658, 2.67314, 14.717902], [9.053063, 0.868845, 15.063404], [4.685056, 2.32728, 12.633801], [4.145741, 6.396571, 12.731822], [9.364015, -1.114792, 12.734627], [8.74641, 2.862464, 12.725794], [11.046468, 1.177823, 12.729601], [9.642631, -3.206745, 10.644724], [9.058894, 0.871101, 10.633778], [2.635133, 2.047729, 10.646564], [10.817488, 3.204062, 10.642885], [4.393726, 4.380691, 10.655671], [8.767564, 2.924512, 8.655648], [2.406153, 4.073968, 8.559848], [4.706211, 2.389328, 8.563655], [4.088606, 6.366584, 8.554822], [9.30688, -1.14478, 8.557627], [10.757159, 3.272172, 6.571209], [4.399557, 4.382946, 6.226045], [6.783963, 2.578652, 6.571547], [9.119432, 0.938202, 6.572069], [2.597117, 1.999008, 6.572098], [4.695679, -0.667775, 17.20622], [10.518215, 5.240995, 16.860195], [7.590305, -0.519351, 17.206249], [1.843034, -0.578853, 17.205697], [7.521799, 5.231375, 17.205359], [6.095427, 0.886142, 19.191777], [9.043388, -2.097063, 19.197805], [6.138719, 6.703259, 19.289798], [9.079271, 3.840657, 19.188972], [9.108878, 6.684221, 19.193999], [5.851414, 2.917528, 0.010574], [7.610928, 5.249665, 21.277035], [4.68751, -0.577771, 21.267928], [8.765111, 5.829563, 0.02152], [5.841692, 0.002127, 0.012413], [7.357194, 4.36565, 2.097671], [4.343743, -1.432429, 2.09545], [4.37335, 1.411135, 2.100476], [7.313901, -1.451468, 1.99965], [4.409232, 7.348855, 2.091643], [8.756941, 5.919566, 4.083229], [5.930821, 0.020416, 4.08409], [11.609587, 5.830644, 4.083752], [5.862316, 5.771142, 4.0832], [2.934406, 0.010796, 4.429254], [8.528103, 4.89594, 14.71824], [5.022863, 0.336463, 14.71735], [7.249509, -1.519051, 14.71738], [9.584978, -3.159501, 14.717902], [6.136743, 6.701486, 15.063404], [10.517697, 5.2436, 12.633801], [7.062061, 0.56393, 12.731822], [6.447695, 4.717849, 12.734627], [2.913769, -0.053857, 12.725794], [5.213827, -1.738497, 12.729601], [6.72631, 2.625896, 10.644724], [6.142574, 6.703742, 10.633778], [8.467774, 4.96405, 10.646564], [4.984847, 0.287742, 10.642885], [7.310047, -1.45195, 10.655671], [2.934923, 0.008191, 8.655648], [5.322473, -1.758673, 8.559848], [10.538852, 5.305648, 8.563655], [7.004926, 0.533943, 8.554822], [6.39056, 4.687861, 8.557627], [4.924518, 0.355851, 6.571209], [7.315878, -1.449695, 6.226045], [3.867642, 8.411293, 6.571547], [6.203112, 6.770843, 6.572069], [8.429758, 4.915328, 6.572098]]}, "relaxed_by_dft_angstrom": {"symbols": ["Au", "Au", "Au", "Au", "Au", "Au", "Au", "Au", "Au", "Au", "Au", "Au", "Au", "Au", "Au", "Au", "Au", "Au", "Au", "Au", "Au", "Au", "Au", "Au", "Au", "Au", "Au", "Au", "Au", "Au", "Au", "Au", "Au", "Au", "Au", "Au", "Au", "Au", "Au", "Au", "Au", "Au", "Au", "Au", "Au", "Au", "Au", "Au", "Au", "Au", "Au", "Au", "Au", "Au", "Au", "Au", "Au", "Au", "Au", "Au", "Au", "Au", "Au", "Au", "Au", "Au", "Au", "Au", "Au", "Au", "Au", "Au", "Au", "Au", "Au", "Au", "Au", "Au", "Au", "Au", "Au", "Au", "Au", "Au", "Au", "Au", "Au", "Au", "Au", "Au", "Au", "Au", "Au", "Au", "Au", "Au", "Au", "Au", "Au", "Au"], "cell": [[8.748961, -2.91632, 0.0], [2.91632, 8.748961, 0.0], [1.749792, -0.583264, 21.268301]], "positions": [[10.526207, 2.264002, 17.208182], [4.684093, 2.327112, 16.847706], [4.674184, 5.304876, 17.207951], [7.659124, 2.337966, 17.210229], [10.451172, -0.59909, 17.207412], [11.932421, 3.810074, 19.191038], [6.125629, 3.748337, 19.205041], [9.05925, 0.8701, 19.289341], [3.245659, 0.915497, 19.188831], [3.271506, 3.769402, 19.191925], [0.018774, 0.001207, 0.010574], [10.532606, -0.584734, 21.27878], [10.524332, 2.340078, 21.271041], [2.928289, 2.911713, 0.018408], [2.920015, 5.836526, 0.010669], [1.5202, 1.441717, 2.098411], [10.181115, 1.48239, 2.097524], [10.206961, 4.336295, 2.100617], [4.393371, 4.381691, 2.000107], [7.326992, 1.503454, 2.084407], [2.926414, 2.98779, 4.081267], [3.001449, 5.850881, 4.082037], [5.793497, 2.913825, 4.07922], [8.778437, -0.053084, 4.081498], [8.768527, 2.92468, 4.441743], [2.686326, 1.989192, 14.716188], [10.850295, 3.246172, 14.715649], [4.344153, 4.324686, 14.715418], [6.682198, 2.663608, 14.71337], [9.05571, 0.869907, 15.075893], [4.681378, 2.329391, 12.634258], [4.146825, 6.405272, 12.732562], [9.359488, -1.122446, 12.734768], [8.755216, 2.871808, 12.718558], [11.051153, 1.176186, 12.731675], [9.642631, -3.206745, 10.644724], [9.061322, 0.867369, 10.63689], [2.629792, 2.049537, 10.64482], [10.822828, 3.202255, 10.644629], [4.391299, 4.384423, 10.652558], [8.771243, 2.922401, 8.655191], [2.401467, 4.075605, 8.557774], [4.697404, 2.379983, 8.570891], [4.093133, 6.374237, 8.554681], [9.305796, -1.153481, 8.556887], [10.766295, 3.262599, 6.573261], [4.396911, 4.381885, 6.213555], [6.770423, 2.588183, 6.576078], [9.108468, 0.927105, 6.574031], [2.602325, 2.005619, 6.5738], [4.693566, -0.652319, 17.208182], [10.516734, 5.243432, 16.847706], [7.590505, -0.527765, 17.207951], [1.826484, -0.578354, 17.210229], [7.534852, 5.233551, 17.207412], [6.09978, 0.893754, 19.191038], [9.041949, -2.084303, 19.205041], [6.142929, 6.702741, 19.289341], [9.0783, 3.831817, 19.188831], [9.104147, 6.685722, 19.191925], [5.851414, 2.917528, 0.010574], [7.616285, 5.247906, 21.27878], [4.691691, -0.576242, 21.271041], [8.760929, 5.828033, 0.018408], [5.836336, 0.003885, 0.010669], [7.352841, 4.358038, 2.098411], [4.348474, -1.433931, 2.097524], [4.374321, 1.419974, 2.100617], [7.309692, -1.450949, 2.000107], [4.410671, 7.336095, 2.084407], [8.759055, 5.90411, 4.081267], [5.917769, 0.018241, 4.082037], [11.626137, 5.830146, 4.07922], [5.862116, 5.779556, 4.081498], [2.935887, 0.008359, 4.441743], [8.518966, 4.905513, 14.716188], [5.017655, 0.329852, 14.715649], [7.260473, -1.507954, 14.715418], [9.598518, -3.169032, 14.71337], [6.139389, 6.702547, 15.075893], [10.514018, 5.245711, 12.634258], [7.063145, 0.572632, 12.732562], [6.443167, 4.710195, 12.734768], [2.922576, -0.044512, 12.718558], [5.218513, -1.740134, 12.731675], [6.72631, 2.625896, 10.644724], [6.145001, 6.700009, 10.63689], [8.462433, 4.965857, 10.64482], [4.990188, 0.285934, 10.644629], [7.307619, -1.448218, 10.652558], [2.938603, 0.00608, 8.655191], [5.317788, -1.757035, 8.557774], [10.530045, 5.296304, 8.570891], [7.009453, 0.541597, 8.554681], [6.389475, 4.67916, 8.556887], [4.933654, 0.346279, 6.573261], [7.313232, -1.450756, 6.213555], [3.854103, 8.420824, 6.576078], [6.192147, 6.759746, 6.574031], [8.434966, 4.92194, 6.5738]]}}, {"cell": "Σ5(100) twist boundary with one In", "site": "in place of one Au, 0.0 Å from site 1, with like sites only 2.70 Å apart, 10 neighbours at 2.68–3.06 Å and the next at 3.64", "energy_from_the_grain_eV": -0.267, "k_mesh": [4, 4, 2], "energy_eV": -1308796.0302222031, "stress_GPa": [[1.559, -0.0072, -0.0122], [-0.0072, 1.4943, 0.0436], [-0.0122, 0.0436, 0.0365]], "total_site_moment_bohr_magnetons": 0.0, "start_made_by": "relaxation in the learned potential PET-OMat", "start_angstrom": {"symbols": ["Au", "Au", "Au", "Au", "Au", "Au", "Au", "Au", "Au", "Au", "Au", "Au", "Au", "Au", "Au", "Au", "Au", "Au", "Au", "Au", "Au", "Au", "Au", "Au", "Au", "Au", "In", "Au", "Au", "Au", "Au", "Au", "Au", "Au", "Au", "Au", "Au", "Au", "Au", "Au", "Au", "Au", "Au", "Au", "Au", "Au", "Au", "Au", "Au", "Au", "Au", "Au", "Au", "Au", "Au", "Au", "Au", "Au", "Au", "Au", "Au", "Au", "Au", "Au", "Au", "Au", "Au", "Au", "Au", "Au", "Au", "Au", "Au", "Au", "Au", "Au", "Au", "Au", "Au", "Au", "Au", "Au", "Au", "Au", "Au", "Au", "Au", "Au", "Au", "Au", "Au", "Au", "Au", "Au", "Au", "Au", "Au", "Au", "Au", "Au"], "cell": [[8.748961, -2.91632, 0.0], [2.91632, 8.748961, 0.0], [1.749792, -0.583264, 21.268301]], "positions": [[10.504359, 2.225476, 17.213052], [4.686863, 2.322569, 16.855706], [4.649032, 5.264821, 17.230832], [7.631205, 2.307824, 17.238527], [10.433598, -0.657337, 17.208167], [11.911799, 3.773173, 19.215266], [6.113537, 3.729098, 19.226233], [9.047481, 0.838584, 19.302319], [3.229203, 0.884692, 19.199927], [3.249645, 3.727978, 19.203572], [0.007194, -0.0252, 0.023361], [10.523706, -0.611301, 21.289875], [10.511248, 2.315981, 21.280133], [2.919455, 2.891363, 0.033048], [2.909399, 5.812796, 0.019313], [1.514782, 1.423791, 2.109776], [10.175803, 1.465974, 2.10424], [10.202042, 4.318238, 2.107631], [4.392154, 4.369819, 2.006422], [7.326238, 1.485907, 2.09183], [2.931032, 2.979558, 4.079586], [2.999952, 5.837477, 4.086566], [5.793317, 2.899562, 4.081584], [8.783023, -0.06591, 4.0929], [8.769845, 2.924824, 4.445082], [2.720274, 2.069717, 14.718008], [10.879907, 3.281554, 14.768805], [4.443027, 4.346217, 14.698548], [6.727648, 2.651714, 14.712366], [9.037389, 0.831992, 15.08929], [4.706293, 2.341001, 12.622037], [4.177433, 6.45369, 12.772629], [9.375897, -1.070838, 12.730274], [8.793306, 2.897695, 12.730999], [11.098308, 1.211911, 12.720025], [9.655795, -3.172238, 10.658764], [9.085046, 0.897958, 10.635812], [2.649325, 2.073068, 10.626053], [10.847668, 3.237271, 10.653859], [4.411697, 4.411093, 10.647293], [8.790917, 2.939959, 8.656239], [2.41677, 4.101334, 8.554323], [4.705032, 2.401623, 8.557627], [4.104714, 6.39755, 8.562224], [9.317097, -1.127778, 8.560321], [10.776599, 3.285658, 6.575203], [4.399252, 4.386566, 6.217317], [6.779127, 2.608033, 6.575917], [9.117594, 0.946676, 6.572189], [2.598593, 2.018269, 6.572738], [4.673116, -0.663268, 17.209306], [10.477172, 5.267624, 16.870963], [7.571966, -0.549626, 17.23149], [1.787088, -0.623861, 17.238297], [7.505179, 5.209616, 17.2062], [6.077632, 0.870332, 19.208821], [9.024047, -2.109917, 19.228023], [6.131269, 6.681873, 19.297434], [9.061022, 3.811411, 19.19714], [9.078665, 6.666487, 19.202712], [5.843836, 2.895298, 0.020177], [7.606835, 5.23075, 21.287498], [4.680404, -0.594543, 21.282609], [8.748439, 5.807929, 0.029203], [5.824334, -0.018213, 0.024653], [7.348074, 4.342069, 2.104101], [4.34312, -1.449757, 2.105411], [4.371674, 1.403962, 2.107808], [7.307445, -1.466491, 2.009612], [4.407436, 7.320878, 2.092978], [8.75741, 5.894217, 4.083461], [5.919173, 0.004491, 4.085336], [11.61976, 5.813537, 4.087569], [5.86207, 5.76649, 4.088896], [2.932386, 0.003563, 4.443238], [8.478064, 4.962211, 14.698281], [5.007587, 0.354245, 14.723699], [7.226745, -1.470305, 14.714286], [9.60623, -3.05683, 14.745034], [6.118017, 6.74887, 15.09313], [10.524833, 5.291504, 12.646496], [7.068977, 0.599008, 12.718232], [6.468729, 4.714129, 12.688124], [2.928922, 0.005611, 12.720137], [5.211568, -1.699111, 12.708538], [6.746461, 2.638929, 10.626101], [6.154219, 6.730613, 10.629588], [8.483481, 4.995537, 10.633859], [5.000916, 0.310072, 10.623943], [7.32251, -1.412951, 10.64074], [2.943598, 0.02044, 8.647834], [5.330676, -1.733353, 8.544356], [10.543536, 5.316874, 8.579736], [7.021564, 0.563271, 8.54103], [6.402923, 4.699776, 8.558501], [4.932794, 0.366766, 6.567165], [7.315535, -1.442817, 6.2171], [3.856338, 8.439352, 6.583167], [6.193603, 6.770411, 6.570697], [8.442317, 4.935229, 6.581857]]}, "relaxed_by_dft_angstrom": {"symbols": ["Au", "Au", "Au", "Au", "Au", "Au", "Au", "Au", "Au", "Au", "Au", "Au", "Au", "Au", "Au", "Au", "Au", "Au", "Au", "Au", "Au", "Au", "Au", "Au", "Au", "Au", "In", "Au", "Au", "Au", "Au", "Au", "Au", "Au", "Au", "Au", "Au", "Au", "Au", "Au", "Au", "Au", "Au", "Au", "Au", "Au", "Au", "Au", "Au", "Au", "Au", "Au", "Au", "Au", "Au", "Au", "Au", "Au", "Au", "Au", "Au", "Au", "Au", "Au", "Au", "Au", "Au", "Au", "Au", "Au", "Au", "Au", "Au", "Au", "Au", "Au", "Au", "Au", "Au", "Au", "Au", "Au", "Au", "Au", "Au", "Au", "Au", "Au", "Au", "Au", "Au", "Au", "Au", "Au", "Au", "Au", "Au", "Au", "Au", "Au"], "cell": [[8.748961, -2.91632, 0.0], [2.91632, 8.748961, 0.0], [1.749792, -0.583264, 21.268301]], "positions": [[10.499759, 2.257492, 17.213457], [4.686819, 2.327651, 16.844147], [4.65223, 5.283413, 17.22253], [7.632433, 2.310164, 17.234703], [10.441982, -0.626927, 17.211256], [11.916783, 3.782545, 19.214037], [6.110219, 3.7294, 19.217168], [9.048446, 0.843208, 19.299188], [3.230365, 0.892721, 19.197569], [3.254372, 3.740714, 19.196287], [0.006499, -0.023147, 0.022849], [10.523525, -0.609164, 21.285124], [10.509883, 2.316178, 21.277112], [2.917613, 2.890538, 0.030152], [2.909433, 5.809341, 0.018334], [1.511828, 1.423291, 2.109928], [10.173201, 1.46273, 2.101563], [10.198699, 4.314718, 2.104369], [4.392554, 4.363294, 2.005338], [7.322357, 1.484014, 2.090905], [2.927201, 2.977012, 4.079677], [2.998781, 5.832617, 4.083453], [5.790622, 2.894707, 4.08516], [8.778748, -0.065283, 4.092135], [8.771397, 2.92171, 4.447314], [2.712303, 2.038612, 14.716564], [10.873737, 3.263516, 14.757627], [4.409753, 4.342569, 14.702034], [6.721711, 2.673016, 14.713548], [9.041231, 0.838882, 15.10095], [4.704917, 2.344875, 12.62592], [4.172202, 6.438462, 12.769307], [9.375722, -1.075474, 12.735071], [8.791055, 2.89149, 12.735129], [11.088176, 1.205117, 12.723933], [9.651032, -3.17569, 10.658091], [9.07929, 0.89979, 10.63951], [2.648363, 2.073059, 10.635447], [10.844057, 3.23504, 10.645614], [4.411729, 4.413239, 10.65049], [8.787513, 2.943617, 8.65498], [2.414481, 4.102111, 8.55897], [4.70689, 2.408231, 8.560544], [4.104809, 6.399705, 8.5576], [9.317222, -1.128073, 8.564343], [10.778196, 3.285701, 6.574141], [4.401653, 4.38715, 6.216037], [6.783914, 2.606988, 6.578592], [9.121348, 0.943222, 6.574835], [2.603404, 2.021005, 6.577741], [4.677834, -0.6535, 17.211386], [10.488494, 5.257922, 16.861626], [7.573599, -0.551404, 17.229477], [1.801122, -0.601771, 17.226471], [7.508311, 5.216008, 17.20588], [6.08185, 0.87004, 19.211477], [9.025315, -2.109323, 19.219555], [6.127594, 6.685668, 19.295369], [9.056599, 3.817166, 19.200745], [9.078959, 6.668207, 19.20196], [5.84155, 2.894067, 0.017732], [7.603036, 5.230915, 21.285832], [4.675688, -0.595287, 21.282658], [8.747205, 5.807431, 0.029039], [5.824759, -0.020551, 0.021692], [7.344586, 4.338573, 2.104995], [4.339558, -1.450652, 2.103809], [4.368645, 1.400604, 2.10669], [7.305996, -1.467449, 2.007417], [4.403629, 7.317626, 2.091954], [8.754905, 5.893059, 4.078947], [5.917039, 0.0025, 4.086502], [11.617944, 5.809723, 4.084955], [5.859807, 5.766519, 4.088523], [2.936363, 0.005617, 4.448465], [8.504292, 4.94948, 14.705721], [5.022638, 0.35479, 14.722636], [7.243712, -1.479046, 14.712126], [9.599211, -3.103619, 14.726708], [6.140159, 6.739965, 15.095371], [10.52388, 5.280294, 12.641215], [7.070331, 0.59912, 12.724276], [6.470688, 4.721067, 12.705097], [2.929157, -0.005162, 12.721836], [5.215447, -1.700471, 12.716077], [6.743912, 2.64485, 10.633723], [6.151028, 6.731371, 10.636598], [8.48133, 4.993675, 10.639378], [4.998398, 0.314184, 10.628376], [7.318315, -1.416666, 10.650112], [2.941817, 0.024484, 8.652356], [5.326728, -1.731659, 8.551922], [10.542263, 5.322726, 8.57267], [7.02218, 0.562557, 8.549775], [6.404414, 4.704016, 8.560209], [4.938326, 0.368919, 6.573535], [7.316051, -1.444832, 6.214491], [3.861426, 8.441573, 6.578999], [6.19943, 6.772296, 6.571715], [8.44434, 4.937065, 6.57952]]}}, {"cell": "Σ5(100) twist boundary with one In", "site": "in place of one Au, 0.0 Å from site 2, 12 neighbours at 2.98–3.11 Å and the next at 4.08", "energy_from_the_grain_eV": -0.248, "k_mesh": [4, 4, 2], "energy_eV": -1308796.010391276, "stress_GPa": [[1.5463, -0.0213, -0.0696], [-0.0213, 1.5003, 0.0198], [-0.0696, 0.0198, -0.0179]], "total_site_moment_bohr_magnetons": 0.0, "start_made_by": "relaxation in the learned potential PET-OMat", "start_angstrom": {"symbols": ["Au", "Au", "Au", "Au", "Au", "Au", "Au", "Au", "Au", "Au", "Au", "Au", "Au", "Au", "Au", "Au", "Au", "Au", "Au", "Au", "Au", "Au", "Au", "Au", "In", "Au", "Au", "Au", "Au", "Au", "Au", "Au", "Au", "Au", "Au", "Au", "Au", "Au", "Au", "Au", "Au", "Au", "Au", "Au", "Au", "Au", "Au", "Au", "Au", "Au", "Au", "Au", "Au", "Au", "Au", "Au", "Au", "Au", "Au", "Au", "Au", "Au", "Au", "Au", "Au", "Au", "Au", "Au", "Au", "Au", "Au", "Au", "Au", "Au", "Au", "Au", "Au", "Au", "Au", "Au", "Au", "Au", "Au", "Au", "Au", "Au", "Au", "Au", "Au", "Au", "Au", "Au", "Au", "Au", "Au", "Au", "Au", "Au", "Au", "Au"], "cell": [[8.748961, -2.91632, 0.0], [2.91632, 8.748961, 0.0], [1.749792, -0.583264, 21.268301]], "positions": [[10.536258, 2.262503, 17.208995], [4.684139, 2.330358, 16.851574], [4.681852, 5.305741, 17.211797], [7.668146, 2.33981, 17.208911], [10.455756, -0.597289, 17.212579], [11.94104, 3.810524, 19.189885], [6.131916, 3.747511, 19.201631], [9.063331, 0.8737, 19.288857], [3.254434, 0.914322, 19.183464], [3.277595, 3.768046, 19.192623], [0.02698, 0.002301, 0.003614], [10.53411, -0.589178, 21.271067], [10.529923, 2.341421, 21.26245], [2.932959, 2.90786, 0.011166], [2.930934, 5.833661, 0.002994], [1.517162, 1.432032, 2.092585], [10.187266, 1.469243, 2.08199], [10.223476, 4.34153, 2.085636], [4.395758, 4.381778, 1.99901], [7.315277, 1.498628, 2.070406], [2.903885, 2.972623, 4.088059], [3.028604, 5.838253, 4.085688], [5.765305, 2.92601, 4.083467], [8.764651, -0.079023, 4.085745], [8.76815, 2.925529, 4.423996], [2.680156, 1.995711, 14.720506], [10.843073, 3.254495, 14.72054], [4.334039, 4.330826, 14.723287], [6.677147, 2.672572, 14.720584], [9.054165, 0.875512, 15.078437], [4.679014, 2.340097, 12.645239], [4.144724, 6.412311, 12.746534], [9.351304, -1.113071, 12.748188], [8.750274, 2.879278, 12.721318], [11.045726, 1.1853, 12.73877], [9.641758, -3.204461, 10.663347], [9.057784, 0.87633, 10.644706], [2.623076, 2.056316, 10.664567], [10.820529, 3.208551, 10.651036], [4.388569, 4.392706, 10.666982], [8.771461, 2.927244, 8.655142], [2.40024, 4.082029, 8.571884], [4.686878, 2.383843, 8.596171], [4.102867, 6.382737, 8.579085], [9.307783, -1.15753, 8.583521], [10.786323, 3.259208, 6.586526], [4.395112, 4.386324, 6.225083], [6.748699, 2.601263, 6.591115], [9.099223, 0.909902, 6.587817], [2.604889, 2.010871, 6.593326], [4.704356, -0.656244, 17.206071], [10.516998, 5.244812, 16.85293], [7.600858, -0.526021, 17.209427], [1.834943, -0.577216, 17.208023], [7.538287, 5.232083, 17.208678], [6.10593, 0.894247, 19.184528], [9.04939, -2.08544, 19.201737], [6.149898, 6.705292, 19.285754], [9.087092, 3.832796, 19.186166], [9.111857, 6.68527, 19.187247], [5.851413, 2.921605, 0.003091], [7.622074, 5.25066, 21.270141], [4.697218, -0.576176, 21.264863], [8.76844, 5.833663, 0.011805], [5.837346, 0.005506, 0.001544], [7.350831, 4.37003, 2.085102], [4.354685, -1.423869, 2.091515], [4.366273, 1.425871, 2.09477], [7.311668, -1.449644, 1.999022], [4.423084, 7.330726, 2.078846], [8.773226, 5.931531, 4.08355], [5.90034, 0.039594, 4.089039], [11.643265, 5.809974, 4.086056], [5.88436, 5.795003, 4.089057], [2.935123, 0.010905, 4.455873], [8.514541, 4.909876, 14.717721], [5.010844, 0.341344, 14.720874], [7.247322, -1.502307, 14.722775], [9.589298, -3.159286, 14.722071], [6.137595, 6.707549, 15.079003], [10.50985, 5.251095, 12.641834], [7.060524, 0.582457, 12.742763], [6.439023, 4.716507, 12.74266], [2.917679, -0.037571, 12.729872], [5.215239, -1.732938, 12.740943], [6.725272, 2.634825, 10.650609], [6.14864, 6.706241, 10.654385], [8.462534, 4.969987, 10.651163], [4.989117, 0.298029, 10.663489], [7.305926, -1.441289, 10.668423], [2.939443, 0.011499, 8.674002], [5.316004, -1.741502, 8.582588], [10.529741, 5.300403, 8.58541], [7.009325, 0.548071, 8.569774], [6.390311, 4.685467, 8.57104], [4.93345, 0.348005, 6.591131], [7.311613, -1.447438, 6.224919], [3.853459, 8.4299, 6.595186], [6.188159, 6.764806, 6.591047], [8.442728, 4.946836, 6.58792]]}, "relaxed_by_dft_angstrom": {"symbols": ["Au", "Au", "Au", "Au", "Au", "Au", "Au", "Au", "Au", "Au", "Au", "Au", "Au", "Au", "Au", "Au", "Au", "Au", "Au", "Au", "Au", "Au", "Au", "Au", "In", "Au", "Au", "Au", "Au", "Au", "Au", "Au", "Au", "Au", "Au", "Au", "Au", "Au", "Au", "Au", "Au", "Au", "Au", "Au", "Au", "Au", "Au", "Au", "Au", "Au", "Au", "Au", "Au", "Au", "Au", "Au", "Au", "Au", "Au", "Au", "Au", "Au", "Au", "Au", "Au", "Au", "Au", "Au", "Au", "Au", "Au", "Au", "Au", "Au", "Au", "Au", "Au", "Au", "Au", "Au", "Au", "Au", "Au", "Au", "Au", "Au", "Au", "Au", "Au", "Au", "Au", "Au", "Au", "Au", "Au", "Au", "Au", "Au", "Au", "Au"], "cell": [[8.748961, -2.91632, 0.0], [2.91632, 8.748961, 0.0], [1.749792, -0.583264, 21.268301]], "positions": [[10.536258, 2.262503, 17.208995], [4.684139, 2.330358, 16.851574], [4.681852, 5.305741, 17.211797], [7.668146, 2.33981, 17.208911], [10.455756, -0.597289, 17.212579], [11.94104, 3.810524, 19.189885], [6.131916, 3.747511, 19.201631], [9.063331, 0.8737, 19.288857], [3.254434, 0.914322, 19.183464], [3.277595, 3.768046, 19.192623], [0.02698, 0.002301, 0.003614], [10.53411, -0.589178, 21.271067], [10.529923, 2.341421, 21.26245], [2.932959, 2.90786, 0.011166], [2.930934, 5.833661, 0.002994], [1.517162, 1.432032, 2.092585], [10.187266, 1.469243, 2.08199], [10.223476, 4.34153, 2.085636], [4.395758, 4.381778, 1.99901], [7.315277, 1.498628, 2.070406], [2.903885, 2.972623, 4.088059], [3.028604, 5.838253, 4.085688], [5.765305, 2.92601, 4.083467], [8.764651, -0.079023, 4.085745], [8.76815, 2.925529, 4.423996], [2.680156, 1.995711, 14.720506], [10.843073, 3.254495, 14.72054], [4.334039, 4.330826, 14.723287], [6.677147, 2.672572, 14.720584], [9.054165, 0.875512, 15.078437], [4.679014, 2.340097, 12.645239], [4.144724, 6.412311, 12.746534], [9.351304, -1.113071, 12.748188], [8.750274, 2.879278, 12.721318], [11.045726, 1.1853, 12.73877], [9.641758, -3.204461, 10.663347], [9.057784, 0.87633, 10.644706], [2.623076, 2.056316, 10.664567], [10.820529, 3.208551, 10.651036], [4.388569, 4.392706, 10.666982], [8.771461, 2.927244, 8.655142], [2.40024, 4.082029, 8.571884], [4.686878, 2.383843, 8.596171], [4.102867, 6.382737, 8.579085], [9.307783, -1.15753, 8.583521], [10.786323, 3.259208, 6.586526], [4.395112, 4.386324, 6.225083], [6.748699, 2.601263, 6.591115], [9.099223, 0.909902, 6.587817], [2.604889, 2.010871, 6.593326], [4.704356, -0.656244, 17.206071], [10.516998, 5.244812, 16.85293], [7.600858, -0.526021, 17.209427], [1.834943, -0.577216, 17.208023], [7.538287, 5.232083, 17.208678], [6.10593, 0.894247, 19.184528], [9.04939, -2.08544, 19.201737], [6.149898, 6.705292, 19.285754], [9.087092, 3.832796, 19.186166], [9.111857, 6.68527, 19.187247], [5.851413, 2.921605, 0.003091], [7.622074, 5.25066, 21.270141], [4.697218, -0.576176, 21.264863], [8.76844, 5.833663, 0.011805], [5.837346, 0.005506, 0.001544], [7.350831, 4.37003, 2.085102], [4.354685, -1.423869, 2.091515], [4.366273, 1.425871, 2.09477], [7.311668, -1.449644, 1.999022], [4.423084, 7.330726, 2.078846], [8.773226, 5.931531, 4.08355], [5.90034, 0.039594, 4.089039], [11.643265, 5.809974, 4.086056], [5.88436, 5.795003, 4.089057], [2.935123, 0.010905, 4.455873], [8.514541, 4.909876, 14.717721], [5.010844, 0.341344, 14.720874], [7.247322, -1.502307, 14.722775], [9.589298, -3.159286, 14.722071], [6.137595, 6.707549, 15.079003], [10.50985, 5.251095, 12.641834], [7.060524, 0.582457, 12.742763], [6.439023, 4.716507, 12.74266], [2.917679, -0.037571, 12.729872], [5.215239, -1.732938, 12.740943], [6.725272, 2.634825, 10.650609], [6.14864, 6.706241, 10.654385], [8.462534, 4.969987, 10.651163], [4.989117, 0.298029, 10.663489], [7.305926, -1.441289, 10.668423], [2.939443, 0.011499, 8.674002], [5.316004, -1.741502, 8.582588], [10.529741, 5.300403, 8.58541], [7.009325, 0.548071, 8.569774], [6.390311, 4.685467, 8.57104], [4.93345, 0.348005, 6.591131], [7.311613, -1.447438, 6.224919], [3.853459, 8.4299, 6.595186], [6.188159, 6.764806, 6.591047], [8.442728, 4.946836, 6.58792]]}}, {"cell": "Σ5(100) twist boundary with one In", "site": "in place of one Au, 0.1 Å from site 3, 12 neighbours at 2.84–3.12 Å and the next at 4.03", "energy_from_the_grain_eV": -0.148, "k_mesh": [4, 4, 2], "energy_eV": -1308795.9104995371, "stress_GPa": [[1.5823, -0.0019, -0.0547], [-0.0019, 1.513, -0.0322], [-0.0547, -0.0322, 0.0263]], "total_site_moment_bohr_magnetons": 0.0, "start_made_by": "relaxation in the learned potential PET-OMat", "start_angstrom": {"symbols": ["Au", "Au", "Au", "Au", "Au", "Au", "Au", "Au", "Au", "Au", "Au", "Au", "Au", "Au", "Au", "Au", "Au", "Au", "Au", "Au", "Au", "Au", "Au", "Au", "Au", "Au", "Au", "Au", "Au", "Au", "Au", "Au", "Au", "Au", "Au", "Au", "Au", "Au", "Au", "Au", "Au", "Au", "Au", "Au", "Au", "Au", "Au", "Au", "Au", "Au", "Au", "Au", "Au", "Au", "Au", "Au", "Au", "Au", "Au", "Au", "Au", "Au", "Au", "Au", "Au", "Au", "Au", "Au", "Au", "In", "Au", "Au", "Au", "Au", "Au", "Au", "Au", "Au", "Au", "Au", "Au", "Au", "Au", "Au", "Au", "Au", "Au", "Au", "Au", "Au", "Au", "Au", "Au", "Au", "Au", "Au", "Au", "Au", "Au", "Au"], "cell": [[8.748961, -2.91632, 0.0], [2.91632, 8.748961, 0.0], [1.749792, -0.583264, 21.268301]], "positions": [[10.541072, 2.247431, 17.196852], [4.684618, 2.32928, 16.849114], [4.681327, 5.294827, 17.214241], [7.668596, 2.329023, 17.204124], [10.444638, -0.61792, 17.20229], [11.935985, 3.790314, 19.195478], [6.132056, 3.728382, 19.20254], [9.063913, 0.858809, 19.28362], [3.247142, 0.900213, 19.183158], [3.271526, 3.749486, 19.182607], [0.019967, -0.019712, 0.007659], [10.533294, -0.602265, 21.268468], [10.523128, 2.318158, 21.27001], [2.929649, 2.889791, 0.009442], [2.924633, 5.80939, 0.012892], [1.520121, 1.423669, 2.093426], [10.167184, 1.453697, 2.100491], [10.198787, 4.306487, 2.105976], [4.393071, 4.332123, 2.010909], [7.322984, 1.467285, 2.088657], [2.921788, 2.949573, 4.080304], [2.994804, 5.797505, 4.097743], [5.77861, 2.847356, 4.098966], [8.77721, -0.070438, 4.103382], [8.756401, 2.921298, 4.450631], [2.692929, 2.012285, 14.715028], [10.848076, 3.270581, 14.719622], [4.341117, 4.346091, 14.714689], [6.682557, 2.692572, 14.718523], [9.057896, 0.879396, 15.075163], [4.684964, 2.353091, 12.639377], [4.146482, 6.434264, 12.73981], [9.362341, -1.096209, 12.739886], [8.755818, 2.89872, 12.721247], [11.051119, 1.204463, 12.735674], [9.643379, -3.172215, 10.653318], [9.063341, 0.899658, 10.644617], [2.631944, 2.082113, 10.651604], [10.822796, 3.233898, 10.651603], [4.389055, 4.414767, 10.66184], [8.774588, 2.955909, 8.663272], [2.400766, 4.117875, 8.561131], [4.697348, 2.414055, 8.5845], [4.086286, 6.410733, 8.566805], [9.304781, -1.110857, 8.575856], [10.760034, 3.317608, 6.574152], [4.385268, 4.383882, 6.233168], [6.774623, 2.637428, 6.597176], [9.10739, 0.964717, 6.577294], [2.596101, 2.039431, 6.596704], [4.694361, -0.664508, 17.20221], [10.514494, 5.246163, 16.84716], [7.588401, -0.52927, 17.204643], [1.824295, -0.594469, 17.21242], [7.535153, 5.218818, 17.205233], [6.102034, 0.880857, 19.179046], [9.039491, -2.099208, 19.193697], [6.148555, 6.686853, 19.283205], [9.092147, 3.811815, 19.17439], [9.107526, 6.667564, 19.183675], [5.851341, 2.88419, 0.00567], [7.625695, 5.207483, 21.26719], [4.70065, -0.60108, 21.262779], [8.766889, 5.802943, 0.016614], [5.844079, -0.025835, -0.000428], [7.342741, 4.30836, 2.105486], [4.359002, -1.485185, 2.097969], [4.382123, 1.375712, 2.094686], [7.31929, -1.466215, 2.003575], [4.430382, 7.297761, 2.128241], [8.777903, 5.867565, 4.080814], [5.911275, -0.031308, 4.090816], [11.624061, 5.804727, 4.0963], [5.896874, 5.714209, 4.127947], [2.944136, 0.016644, 4.467508], [8.519264, 4.931163, 14.711693], [5.022706, 0.350814, 14.722954], [7.261171, -1.490157, 14.710248], [9.601146, -3.14283, 14.720127], [6.13798, 6.713737, 15.075913], [10.516426, 5.2698, 12.637369], [7.065643, 0.60254, 12.73945], [6.442429, 4.738116, 12.737978], [2.925189, -0.018811, 12.724321], [5.219017, -1.710452, 12.733152], [6.729059, 2.661621, 10.652076], [6.142617, 6.733745, 10.646398], [8.461557, 5.001389, 10.648628], [4.993601, 0.319804, 10.650859], [7.307175, -1.415413, 10.661774], [2.941504, 0.037999, 8.665288], [5.313064, -1.711218, 8.564439], [10.522755, 5.333791, 8.585813], [7.011972, 0.580177, 8.564221], [6.384315, 4.722085, 8.573509], [4.941245, 0.395412, 6.576969], [7.304538, -1.428953, 6.238145], [3.845426, 8.470319, 6.602571], [6.1746, 6.798927, 6.585564], [8.419526, 4.965585, 6.593003]]}, "relaxed_by_dft_angstrom": {"symbols": ["Au", "Au", "Au", "Au", "Au", "Au", "Au", "Au", "Au", "Au", "Au", "Au", "Au", "Au", "Au", "Au", "Au", "Au", "Au", "Au", "Au", "Au", "Au", "Au", "Au", "Au", "Au", "Au", "Au", "Au", "Au", "Au", "Au", "Au", "Au", "Au", "Au", "Au", "Au", "Au", "Au", "Au", "Au", "Au", "Au", "Au", "Au", "Au", "Au", "Au", "Au", "Au", "Au", "Au", "Au", "Au", "Au", "Au", "Au", "Au", "Au", "Au", "Au", "Au", "Au", "Au", "Au", "Au", "Au", "In", "Au", "Au", "Au", "Au", "Au", "Au", "Au", "Au", "Au", "Au", "Au", "Au", "Au", "Au", "Au", "Au", "Au", "Au", "Au", "Au", "Au", "Au", "Au", "Au", "Au", "Au", "Au", "Au", "Au", "Au"], "cell": [[8.748961, -2.91632, 0.0], [2.91632, 8.748961, 0.0], [1.749792, -0.583264, 21.268301]], "positions": [[10.536259, 2.25267, 17.201153], [4.685354, 2.328244, 16.846487], [4.677028, 5.298161, 17.214222], [7.662924, 2.324959, 17.20743], [10.448113, -0.61546, 17.201586], [11.93767, 3.792433, 19.198947], [6.124809, 3.726664, 19.203433], [9.061575, 0.854593, 19.283197], [3.253439, 0.900298, 19.18486], [3.270221, 3.751774, 19.184503], [0.02472, -0.016161, 0.012439], [10.533088, -0.603454, 21.266945], [10.521624, 2.316593, 21.268917], [2.929806, 2.889208, 0.01392], [2.923249, 5.815897, 0.019077], [1.521022, 1.41896, 2.097024], [10.169177, 1.454777, 2.092354], [10.195985, 4.312805, 2.103563], [4.39462, 4.337914, 2.002232], [7.324713, 1.469628, 2.088168], [2.926583, 2.952139, 4.073238], [2.985237, 5.800973, 4.081171], [5.783312, 2.862208, 4.092618], [8.78488, -0.070508, 4.097823], [8.755424, 2.916576, 4.453165], [2.694802, 2.012698, 14.713028], [10.851689, 3.270093, 14.720182], [4.343521, 4.347659, 14.714417], [6.683664, 2.692431, 14.719506], [9.057029, 0.880878, 15.078583], [4.68631, 2.356166, 12.638134], [4.146022, 6.434956, 12.737331], [9.361892, -1.093776, 12.739776], [8.754672, 2.89991, 12.72283], [11.050232, 1.206156, 12.73583], [9.643241, -3.172645, 10.650272], [9.05976, 0.901171, 10.646381], [2.631044, 2.084376, 10.652159], [10.822259, 3.234559, 10.648362], [4.386719, 4.416393, 10.659322], [8.772479, 2.955306, 8.662981], [2.397171, 4.116126, 8.560166], [4.694572, 2.415477, 8.579496], [4.088689, 6.408566, 8.559865], [9.304191, -1.114124, 8.577053], [10.766543, 3.307795, 6.569166], [4.385842, 4.391647, 6.217025], [6.771285, 2.630128, 6.593542], [9.102585, 0.957731, 6.579395], [2.596698, 2.041147, 6.592766], [4.700446, -0.666473, 17.207599], [10.518775, 5.244533, 16.847366], [7.589752, -0.535844, 17.209212], [1.83, -0.590218, 17.213071], [7.532748, 5.215949, 17.208172], [6.104869, 0.873029, 19.189516], [9.042009, -2.100905, 19.195446], [6.147312, 6.685618, 19.290626], [9.086377, 3.809426, 19.17897], [9.104533, 6.661848, 19.193763], [5.852141, 2.88518, 0.00745], [7.620918, 5.207823, 21.275039], [4.696343, -0.603904, 21.276809], [8.766238, 5.801872, 0.019634], [5.841647, -0.026091, 0.005781], [7.346565, 4.314697, 2.107965], [4.348141, -1.478764, 2.100958], [4.38233, 1.377449, 2.099671], [7.317977, -1.467616, 1.99984], [4.423361, 7.303319, 2.126022], [8.770569, 5.878227, 4.078638], [5.921107, -0.021867, 4.089922], [11.628987, 5.801402, 4.091088], [5.876853, 5.735429, 4.110466], [2.949472, 0.016111, 4.481503], [8.52262, 4.930309, 14.715056], [5.019823, 0.348768, 14.72329], [7.261607, -1.490042, 14.712251], [9.605149, -3.141599, 14.719381], [6.14111, 6.714316, 15.080095], [10.518215, 5.270765, 12.637101], [7.063964, 0.602122, 12.741291], [6.441736, 4.739754, 12.739077], [2.924737, -0.017375, 12.720771], [5.217243, -1.711602, 12.735179], [6.725667, 2.661565, 10.650994], [6.141249, 6.732363, 10.643503], [8.461094, 4.999016, 10.652851], [4.991252, 0.319558, 10.651636], [7.304725, -1.416638, 10.663944], [2.9429, 0.038873, 8.664582], [5.314029, -1.719369, 8.566614], [10.525075, 5.33155, 8.582702], [7.009267, 0.577353, 8.567598], [6.384972, 4.716891, 8.570732], [4.944354, 0.386517, 6.579272], [7.30988, -1.433834, 6.229129], [3.851093, 8.466371, 6.599479], [6.185584, 6.78886, 6.583247], [8.429764, 4.954358, 6.588004]]}}, {"cell": "Σ5(100) twist boundary with one In", "site": "interstitial, with like sites only 2.78 Å apart, 11 neighbours at 2.64–3.45 Å and the next at 4.04", "energy_from_the_grain_eV": 0.324, "k_mesh": [4, 4, 2], "energy_eV": -1321958.8310635248, "stress_GPa": [[-0.3442, -0.1648, -0.3563], [-0.1648, -0.3759, -0.0659], [-0.3563, -0.0659, -1.4975]], "total_site_moment_bohr_magnetons": 0.0, "start_made_by": "relaxation in the learned potential PET-OMat", "start_angstrom": {"symbols": ["Au", "Au", "Au", "Au", "Au", "Au", "Au", "Au", "Au", "Au", "Au", "Au", "Au", "Au", "Au", "Au", "Au", "Au", "Au", "Au", "Au", "Au", "Au", "Au", "Au", "Au", "Au", "Au", "Au", "Au", "Au", "Au", "Au", "Au", "Au", "Au", "Au", "Au", "Au", "Au", "Au", "Au", "Au", "Au", "Au", "Au", "Au", "Au", "Au", "Au", "Au", "Au", "Au", "Au", "Au", "Au", "Au", "Au", "Au", "Au", "Au", "Au", "Au", "Au", "Au", "Au", "Au", "Au", "Au", "Au", "Au", "Au", "Au", "Au", "Au", "Au", "Au", "Au", "Au", "Au", "Au", "Au", "Au", "Au", "Au", "Au", "Au", "Au", "Au", "Au", "Au", "Au", "Au", "Au", "Au", "Au", "Au", "Au", "Au", "Au", "In"], "cell": [[8.748961, -2.91632, 0.0], [2.91632, 8.748961, 0.0], [1.749792, -0.583264, 21.268301]], "positions": [[10.416384, 2.200371, 17.202625], [4.63881, 2.304844, 16.879511], [4.543158, 5.242787, 17.22097], [7.564971, 2.229095, 17.246275], [10.333054, -0.712797, 17.150836], [11.790484, 3.719168, 19.194716], [5.998905, 3.673142, 19.188211], [8.964443, 0.779413, 19.270508], [3.115941, 0.830625, 19.177084], [3.136714, 3.661878, 19.153967], [-0.151401, -0.109711, -0.032847], [10.374949, -0.693039, 21.239781], [10.362548, 2.244885, 21.239837], [2.77981, 2.824495, -0.013815], [2.758496, 5.727781, -0.032575], [1.303943, 1.310535, 2.012419], [10.014485, 1.366693, 2.003], [9.977187, 4.236716, 2.033339], [4.222185, 4.255996, 2.015276], [7.13177, 1.41615, 2.055724], [2.691972, 2.827992, 4.001752], [2.717479, 5.669773, 4.043029], [5.56685, 2.779855, 4.246816], [8.531427, -0.054375, 3.97533], [8.606016, 2.833791, 4.345978], [2.781551, 2.037684, 14.737555], [10.977565, 3.285358, 14.793376], [4.43516, 4.346124, 14.699572], [6.767662, 2.755176, 14.749248], [9.087914, 0.880544, 15.078103], [4.810029, 2.326695, 12.695882], [4.249806, 6.481921, 12.774808], [9.496194, -1.120737, 12.733085], [8.890696, 2.924097, 12.819221], [11.154143, 1.208152, 12.765524], [9.801632, -3.165438, 10.628367], [9.127541, 0.878734, 10.769366], [2.831042, 1.963579, 10.716341], [10.930635, 3.314791, 10.765826], [4.608176, 4.454787, 10.817321], [8.912681, 2.927073, 8.75308], [2.504709, 4.122403, 8.986048], [4.938058, 2.47259, 8.770372], [4.257758, 6.413288, 8.695749], [9.576119, -1.09956, 8.62922], [10.912643, 2.789709, 6.739095], [4.982616, 4.66098, 6.44113], [6.946071, 2.738454, 6.641848], [8.976801, 0.856749, 6.56131], [3.104706, 2.737978, 6.709999], [4.582167, -0.720124, 17.212024], [10.475314, 5.218623, 16.89397], [7.462553, -0.585074, 17.240853], [1.732752, -0.690564, 17.25192], [7.406575, 5.125681, 17.168099], [5.960669, 0.811314, 19.196052], [8.917059, -2.161584, 19.183332], [6.037407, 6.605127, 19.281301], [8.942777, 3.751132, 19.175705], [8.962274, 6.585367, 19.170978], [5.700404, 2.817934, -0.023647], [7.448475, 5.128786, 21.258176], [4.544528, -0.668127, 21.24456], [8.591575, 5.736174, -0.01684], [5.693645, -0.085895, -0.040446], [7.118537, 4.21404, 2.080718], [4.19826, -1.549232, 1.986709], [4.247632, 1.375903, 2.03342], [7.129846, -1.552334, 1.959915], [4.190376, 7.198621, 1.998797], [8.516939, 5.745011, 4.029289], [5.708978, -0.120108, 4.013974], [11.340911, 5.640507, 4.009239], [5.645552, 5.733435, 3.970148], [2.896129, -0.039602, 4.149095], [8.619448, 4.980885, 14.766612], [5.155763, 0.360783, 14.808542], [7.387777, -1.48936, 14.729707], [9.704457, -3.1018, 14.742729], [6.155559, 6.71949, 15.082523], [10.629633, 5.305007, 12.693262], [7.185881, 0.608017, 12.822374], [6.590786, 4.817125, 12.810674], [3.070495, -0.027364, 12.784935], [5.368949, -1.660585, 12.746401], [6.900771, 2.690257, 10.783111], [6.31143, 6.819856, 10.652976], [8.619099, 5.030266, 10.704134], [5.158976, 0.315661, 10.658828], [7.463624, -1.450925, 10.645394], [3.023494, -0.020062, 8.377896], [5.473345, -1.704654, 8.593832], [10.810876, 5.357383, 8.469645], [7.151097, 0.572113, 8.633813], [6.678177, 4.797197, 8.669277], [5.032216, 0.71143, 6.535249], [7.036449, -1.366175, 6.227567], [3.947747, 9.97296, 5.903847], [6.958979, 6.830948, 6.21366], [8.894278, 4.755901, 6.56029], [4.217498, 7.335576, 6.044296]]}, "relaxed_by_dft_angstrom": {"symbols": ["Au", "Au", "Au", "Au", "Au", "Au", "Au", "Au", "Au", "Au", "Au", "Au", "Au", "Au", "Au", "Au", "Au", "Au", "Au", "Au", "Au", "Au", "Au", "Au", "Au", "Au", "Au", "Au", "Au", "Au", "Au", "Au", "Au", "Au", "Au", "Au", "Au", "Au", "Au", "Au", "Au", "Au", "Au", "Au", "Au", "Au", "Au", "Au", "Au", "Au", "Au", "Au", "Au", "Au", "Au", "Au", "Au", "Au", "Au", "Au", "Au", "Au", "Au", "Au", "Au", "Au", "Au", "Au", "Au", "Au", "Au", "Au", "Au", "Au", "Au", "Au", "Au", "Au", "Au", "Au", "Au", "Au", "Au", "Au", "Au", "Au", "Au", "Au", "Au", "Au", "Au", "Au", "Au", "Au", "Au", "Au", "Au", "Au", "Au", "Au", "In"], "cell": [[8.748961, -2.91632, 0.0], [2.91632, 8.748961, 0.0], [1.749792, -0.583264, 21.268301]], "positions": [[10.410663, 2.20233, 17.203247], [4.63676, 2.301489, 16.882932], [4.540477, 5.24507, 17.217775], [7.563601, 2.234168, 17.237735], [10.321274, -0.711398, 17.15531], [11.788968, 3.713886, 19.197046], [5.988848, 3.669102, 19.176745], [8.947689, 0.777425, 19.266571], [3.110404, 0.837429, 19.182267], [3.126659, 3.663801, 19.153978], [-0.149438, -0.103, -0.03217], [10.367236, -0.690403, 21.240577], [10.356979, 2.238012, 21.236818], [2.780543, 2.828851, -0.01146], [2.754653, 5.723382, -0.026834], [1.317192, 1.325576, 2.011494], [10.012943, 1.370563, 2.014906], [9.989295, 4.233314, 2.032545], [4.231039, 4.260444, 2.012388], [7.137433, 1.421039, 2.052333], [2.715376, 2.842812, 4.002695], [2.736054, 5.68162, 4.040292], [5.5846, 2.790585, 4.235768], [8.543758, -0.059695, 3.986432], [8.602413, 2.835959, 4.346539], [2.784427, 2.038102, 14.743999], [10.98747, 3.282595, 14.791361], [4.444091, 4.339733, 14.700095], [6.770335, 2.752399, 14.73944], [9.085137, 0.888213, 15.073732], [4.809412, 2.327462, 12.69158], [4.255329, 6.476033, 12.779976], [9.495125, -1.109621, 12.745839], [8.895215, 2.921535, 12.824943], [11.161006, 1.20443, 12.767359], [9.801145, -3.166468, 10.640595], [9.134488, 0.888505, 10.763662], [2.813985, 1.979786, 10.722805], [10.931735, 3.297277, 10.763078], [4.587044, 4.452179, 10.798004], [8.906066, 2.931989, 8.751011], [2.494674, 4.116314, 8.948326], [4.924636, 2.457601, 8.770323], [4.236551, 6.433415, 8.672678], [9.560406, -1.115709, 8.62533], [10.89254, 2.821021, 6.71793], [4.987544, 4.668436, 6.443874], [6.949169, 2.721155, 6.647957], [8.993345, 0.859533, 6.568047], [3.116058, 2.724819, 6.691633], [4.576244, -0.717812, 17.219252], [10.472836, 5.213025, 16.897007], [7.452098, -0.585693, 17.238007], [1.737809, -0.688151, 17.256034], [7.410367, 5.130224, 17.166814], [5.958223, 0.812466, 19.197745], [8.904049, -2.170605, 19.180071], [6.02607, 6.598894, 19.284451], [8.939826, 3.750911, 19.177145], [8.95599, 6.585461, 19.176123], [5.699408, 2.826699, -0.027618], [7.44936, 5.126196, 21.25509], [4.541049, -0.666643, 21.239892], [8.597334, 5.731053, -0.013261], [5.69269, -0.085888, -0.037352], [7.142083, 4.221951, 2.087027], [4.205307, -1.548524, 1.98734], [4.25199, 1.372192, 2.030668], [7.137296, -1.550531, 1.964613], [4.205818, 7.203758, 1.98998], [8.548513, 5.766718, 4.041115], [5.726609, -0.100117, 4.017142], [11.359948, 5.645639, 3.999738], [5.663183, 5.717277, 3.968108], [2.896188, -0.047698, 4.127367], [8.62612, 4.97888, 14.759281], [5.151281, 0.355398, 14.805027], [7.388446, -1.489895, 14.727983], [9.706231, -3.097621, 14.752012], [6.163029, 6.715736, 15.08039], [10.645194, 5.303022, 12.69213], [7.176277, 0.60568, 12.809197], [6.590107, 4.810192, 12.791074], [3.067841, -0.030005, 12.797186], [5.366138, -1.671809, 12.753138], [6.897228, 2.686516, 10.778427], [6.298549, 6.805643, 10.656597], [8.628709, 5.026295, 10.704916], [5.13587, 0.306926, 10.662907], [7.461084, -1.435995, 10.661662], [3.040888, -0.023197, 8.431253], [5.470275, -1.715125, 8.590131], [10.774248, 5.358432, 8.516464], [7.141314, 0.570765, 8.637074], [6.653002, 4.789816, 8.679763], [5.01767, 0.704666, 6.538203], [7.041653, -1.369921, 6.229618], [3.976674, 9.95457, 5.904071], [6.960863, 6.845183, 6.204441], [8.871663, 4.755241, 6.567653], [4.217631, 7.328845, 6.025509]]}}], "run_times": ["r²SCAN equation of state in the DFT code (1 atoms): 14 s on 16 vCPUs (Intel Xeon).", "vibrations with the learned potential PET-OMat (108 atoms): 68 s on 16 vCPUs (Intel Xeon).", "search for sites, and vibrations, with the learned potential PET-OMat, 4 runs (96 to 108 atoms): 91 to 239 s each on 16 vCPUs (AMD EPYC, Intel Xeon).", "r²SCAN relaxation, 7 runs (96 to 108 atoms): 155 to 350 s each on 16 vCPUs (AMD EPYC, Intel Xeon).", "search for the boundary's structure with the learned potential PET-OMat, 3 runs (96 to 100 atoms): 54 to 71 s each on 16 vCPUs (AMD EPYC, Intel Xeon).", "r²SCAN relaxation, 8 runs (96 to 101 atoms): 134 to 834 s each on 60 vCPUs (AMD EPYC, Intel Xeon)."]}